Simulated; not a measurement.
{"material": "Pt in Ru at 900 K", "family": "solutes at the grain boundaries of liners, plugs and other chip metals", "design": {"metal": "Ru", "solute": "Pt", "kelvin": 900}, "subject": "A solute's segregation to high-angle grain boundaries of a metal", "method": "The DFT code: r²SCAN with PAW at 420 eV and Gaussian smearing of 0.2 eV, extrapolated to none, with spin where the host is Co, and a starting spin on solutes that may keep one. One solute lies in a crystal of 96 to 128 atoms, or at one of three high-angle boundaries in a periodic bicrystal of 80 to 112. The learned potential PET-OMat (or PET-MAD, for Ti, and for O and F in Co, Mo and W) picks up to four sites at each, and DFT relaxes them. The boundaries' widths, the harmonic vibrations and the thermal expansion come from such a potential. White and Coghlan's isotherm combines the sites. Each energy is corrected, from DFT's stress, for the strain that the cell would release if the grain could swell or the boundary widen. The boundary's stiffness is the potential's.", "check_against_measurements": {"summary": "No usable free energy of one solute was found measured in any of these metals, so the checks are on others. On fourteen pairs in Cu, Ni, Al, Pt and Nb, the change between two solutes was 0.28 eV off, against 0.46 for predicting no change, and on ten in Fe it was 0.55 against 0.35, mostly since P and S were 1.1 and 0.7 eV too strong, with nearly every large change in the right direction. The measured values were about 0.6 of ours, so the error grows with the strength. Four pairs in hcp metals were checked, which is too few for a verdict. Ca and Y in Mg (−0.37 and −0.25 eV) were near the −0.32 and −0.27 that we derived from single boundaries' profiles (Mouhib 2024, whose own value from the peak is about −0.16, and Robson 2016). Co and Cr in Zr were too strong by 1.2 and 0.5 eV, against tracer diffusion's −0.07 and 0 (Corvalán Moya 2007), and the cause is unchecked. In an as-grown Ru film, which needn't be at equilibrium, one impurity that segregates in our calculation wasn't enriched at the boundaries (Wang and co-workers). Nothing checks the deepest site or the added volume, and the clean boundaries' energies, which the reports print, failed a check against hot metals, by threefold in W and Mo.", "properties": {"free energy of segregation to the boundaries": {"bar": "unchecked", "least_change_taken_as_resolved": "0.7 eV"}}, "failed": {"a clean boundary's energy": "an error in a change of 0.60 in the logarithm, against a bar of 0.30 and 0.50 for predicting no change"}}, "limits": "Three ordered boundaries stand for a polycrystal's. The sites fill independently, so solutes neither attract nor repel one another, beyond their own images 5 to 10 Å away. Whether the solute would dissolve or precipitate isn't tested. A site is set aside if the boundary rebuilds around it and stays so without the solute. In the small cell one grain can slide about 1 Å towards a solute. Such sites are kept, and their number is rough. A solute with no preference comes out near −0.05 eV, since the sites that are counted can make several monolayers. The boundaries in Ti, hcp Co and Au include twins or other boundaries of low energy, since some that are more general rebuild in the potential. r²SCAN in the DFT code gives hcp Co a fault of −75 mJ/m², against a measured 27 (Korner 1983), and magnetises Pd, which is held nonmagnetic here. The causes are unchecked. A solute with spin starts from one state in each cell, and no lower one is sought. In test cells of non-magnetic metals, of which only Cu's had a grain boundary, other starts lowered none by more than 0.13 eV, except Co in Au (0.7 eV). At the twist boundaries of Ti and hcp Co, the k-mesh lacks some of the cell's symmetry along its long axis, which the DFT code may warn of. The effect wasn't measured.", "values": [{"property": "volume that one dissolved atom adds", "value": 1.634, "unit": "Å³"}, {"property": "free energy of segregation to the boundaries", "value": -0.364, "unit": "eV"}, {"property": "segregation energy at the deepest site that was calculated", "value": -0.496, "unit": "eV"}], "free_energy_of_segregation_eV_by_kelvin": {"400": -0.364, "500": -0.358, "600": -0.355, "700": -0.356, "800": -0.359, "900": -0.364}, "report": "Ru is hcp here, with a = 2.704 Å, c = 4.262 Å and a bulk modulus of 339 GPa.\nIn the grain, Pt (in place of one Ru, 12 neighbours at 2.67–2.72 Å and the next at 3.78) changes the volume by +1.63 Å³, or +12% of one Ru atom's. The learned potential PET-OMat relaxed that cell, and r²SCAN relaxed it further.\nThe energy to move one Pt from the grain to each site, without vibrations, so that a negative one attracts it. The learned potential PET-OMat picked and first relaxed these sites, and r²SCAN in the DFT code relaxed them further wherever its forces asked for that. A site's number names a place in that clean boundary, and is the same for every solute in this metal. Its count can take in other sites that are nearly alike.\n  Σ7(21-30) tilt, clean 1.90 J/m² at 0 K:\n    -0.50 eV, counted as 6.6 sites/nm² (in place of one Ru, 0.0 Å from site 2, 10 neighbours at 2.62–2.82 Å and the next at 3.65)\n    -0.20 eV, counted as 6.6 sites/nm² (in place of one Ru, 0.0 Å from site 1, 10 neighbours at 2.47–2.70 Å and the next at 3.62)\n    -0.14 eV, counted as 6.6 sites/nm² (in place of one Ru, 0.1 Å from site 3, 11 neighbours at 2.46–3.21 Å and the next at 3.65)\n  (11-22) twin, clean 0.77 J/m² at 0 K:\n    -0.23 eV, counted as 8.5 sites/nm² (in place of one Ru, 0.0 Å from site 3, with like sites only 2.65 Å apart, 12 neighbours at 2.65–2.77 Å and the next at 3.78)\n    -0.12 eV, counted as 16.9 sites/nm² (in place of one Ru, 0.0 Å from site 1, with like sites only 2.50 Å apart, 11 neighbours at 2.56–2.77 Å and the next at 3.65)\n    -0.06 eV, counted as 42.3 sites/nm² (in place of one Ru, 0.0 Å from site 2, with like sites only 2.65 Å apart, 12 neighbours at 2.65–2.75 Å and the next at 3.72)\n  Σ7(0001) twist, clean 1.19 J/m² at 0 K:\n    -0.41 eV, counted as 6.8 sites/nm² (in place of one Ru, 0.1 Å from site 11, 12 neighbours at 2.70–2.79 Å and the next at 3.78)\n    -0.39 eV, counted as 4.5 sites/nm² (in place of one Ru, with the grains slid, 10 neighbours at 2.48–2.77 Å and the next at 3.45)\n    -0.30 eV, counted as 2.3 sites/nm² (in place of one Ru, 0.1 Å from site 11, 12 neighbours at 2.68–2.86 Å and the next at 3.69)\nTo the three boundaries together, at 900 K and a quarter of a monolayer, the free energy of segregation is -0.36 eV. It would be -0.34 without the vibrations and thermal expansion, which are the learned potential's, on the structures that it relaxed.", "cells": [{"cell": "clean grain", "k_mesh": [5, 5, 5], "energy_eV": -565507.420461315, "stress_GPa": [[-0.1759, 0.0, -0.0], [0.0, -0.1759, -0.0], [-0.0, -0.0, -0.1115]], "total_site_moment_bohr_magnetons": 0.0, "start_made_by": "the ideal lattice", "start_angstrom": {"symbols": ["Ru", "Ru", "Ru", "Ru", "Ru", "Ru", "Ru", "Ru", "Ru", "Ru", "Ru", "Ru", "Ru", "Ru", "Ru", "Ru", "Ru", "Ru", "Ru", "Ru", "Ru", "Ru", "Ru", "Ru", "Ru", "Ru", "Ru", "Ru", "Ru", "Ru", "Ru", "Ru", "Ru", "Ru", "Ru", "Ru", "Ru", "Ru", "Ru", "Ru", "Ru", "Ru", "Ru", "Ru", "Ru", "Ru", "Ru", "Ru", "Ru", "Ru", "Ru", "Ru", "Ru", "Ru", "Ru", "Ru", "Ru", "Ru", "Ru", "Ru", "Ru", "Ru", "Ru", "Ru", "Ru", "Ru", "Ru", "Ru", "Ru", "Ru", "Ru", "Ru", "Ru", "Ru", "Ru", "Ru", "Ru", "Ru", "Ru", "Ru", "Ru", "Ru", "Ru", "Ru", "Ru", "Ru", "Ru", "Ru", "Ru", "Ru", "Ru", "Ru", "Ru", "Ru", "Ru", "Ru"], "cell": [[10.8148, 0.0, 0.0], [-5.4074, 9.365892, 0.0], [0.0, 0.0, 12.7848]], "positions": [[0.0, 0.0, 0.0], [0.0, 1.560982, 2.1308], [0.0, 0.0, 4.2616], [0.0, 1.560982, 6.3924], [0.0, 0.0, 8.5232], [0.0, 1.560982, 10.654], [-1.35185, 2.341473, 0.0], [-1.35185, 3.902455, 2.1308], [-1.35185, 2.341473, 4.2616], [-1.35185, 3.902455, 6.3924], [-1.35185, 2.341473, 8.5232], [-1.35185, 3.902455, 10.654], [-2.7037, 4.682946, 0.0], [-2.7037, 6.243928, 2.1308], [-2.7037, 4.682946, 4.2616], [-2.7037, 6.243928, 6.3924], [-2.7037, 4.682946, 8.5232], [-2.7037, 6.243928, 10.654], [-4.05555, 7.024419, 0.0], [-4.05555, 8.585401, 2.1308], [-4.05555, 7.024419, 4.2616], [-4.05555, 8.585401, 6.3924], [-4.05555, 7.024419, 8.5232], [-4.05555, 8.585401, 10.654], [2.7037, 0.0, 0.0], [2.7037, 1.560982, 2.1308], [2.7037, 0.0, 4.2616], [2.7037, 1.560982, 6.3924], [2.7037, 0.0, 8.5232], [2.7037, 1.560982, 10.654], [1.35185, 2.341473, 0.0], [1.35185, 3.902455, 2.1308], [1.35185, 2.341473, 4.2616], [1.35185, 3.902455, 6.3924], [1.35185, 2.341473, 8.5232], [1.35185, 3.902455, 10.654], [0.0, 4.682946, 0.0], [0.0, 6.243928, 2.1308], [0.0, 4.682946, 4.2616], [0.0, 6.243928, 6.3924], [0.0, 4.682946, 8.5232], [0.0, 6.243928, 10.654], [-1.35185, 7.024419, 0.0], [-1.35185, 8.585401, 2.1308], [-1.35185, 7.024419, 4.2616], [-1.35185, 8.585401, 6.3924], [-1.35185, 7.024419, 8.5232], [-1.35185, 8.585401, 10.654], [5.4074, 0.0, 0.0], [5.4074, 1.560982, 2.1308], [5.4074, 0.0, 4.2616], [5.4074, 1.560982, 6.3924], [5.4074, 0.0, 8.5232], [5.4074, 1.560982, 10.654], [4.05555, 2.341473, 0.0], [4.05555, 3.902455, 2.1308], [4.05555, 2.341473, 4.2616], [4.05555, 3.902455, 6.3924], [4.05555, 2.341473, 8.5232], [4.05555, 3.902455, 10.654], [2.7037, 4.682946, 0.0], [2.7037, 6.243928, 2.1308], [2.7037, 4.682946, 4.2616], [2.7037, 6.243928, 6.3924], [2.7037, 4.682946, 8.5232], [2.7037, 6.243928, 10.654], [1.35185, 7.024419, 0.0], [1.35185, 8.585401, 2.1308], [1.35185, 7.024419, 4.2616], [1.35185, 8.585401, 6.3924], [1.35185, 7.024419, 8.5232], [1.35185, 8.585401, 10.654], [8.1111, 0.0, 0.0], [8.1111, 1.560982, 2.1308], [8.1111, 0.0, 4.2616], [8.1111, 1.560982, 6.3924], [8.1111, 0.0, 8.5232], [8.1111, 1.560982, 10.654], [6.75925, 2.341473, 0.0], [6.75925, 3.902455, 2.1308], [6.75925, 2.341473, 4.2616], [6.75925, 3.902455, 6.3924], [6.75925, 2.341473, 8.5232], [6.75925, 3.902455, 10.654], [5.4074, 4.682946, 0.0], [5.4074, 6.243928, 2.1308], [5.4074, 4.682946, 4.2616], [5.4074, 6.243928, 6.3924], [5.4074, 4.682946, 8.5232], [5.4074, 6.243928, 10.654], [4.05555, 7.024419, 0.0], [4.05555, 8.585401, 2.1308], [4.05555, 7.024419, 4.2616], [4.05555, 8.585401, 6.3924], [4.05555, 7.024419, 8.5232], [4.05555, 8.585401, 10.654]]}, "relaxed_by_dft_angstrom": {"symbols": ["Ru", "Ru", "Ru", "Ru", "Ru", "Ru", "Ru", "Ru", "Ru", "Ru", "Ru", "Ru", "Ru", "Ru", "Ru", "Ru", "Ru", "Ru", "Ru", "Ru", "Ru", "Ru", "Ru", "Ru", "Ru", "Ru", "Ru", "Ru", "Ru", "Ru", "Ru", "Ru", "Ru", "Ru", "Ru", "Ru", "Ru", "Ru", "Ru", "Ru", "Ru", "Ru", "Ru", "Ru", "Ru", "Ru", "Ru", "Ru", "Ru", "Ru", "Ru", "Ru", "Ru", "Ru", "Ru", "Ru", "Ru", "Ru", "Ru", "Ru", "Ru", "Ru", "Ru", "Ru", "Ru", "Ru", "Ru", "Ru", "Ru", "Ru", "Ru", "Ru", "Ru", "Ru", "Ru", "Ru", "Ru", "Ru", "Ru", "Ru", "Ru", "Ru", "Ru", "Ru", "Ru", "Ru", "Ru", "Ru", "Ru", "Ru", "Ru", "Ru", "Ru", "Ru", "Ru", "Ru"], "cell": [[10.8148, 0.0, 0.0], [-5.4074, 9.365892, 0.0], [0.0, 0.0, 12.7848]], "positions": [[-0.0, -0.0, -0.0], [0.0, 1.560982, 2.1308], [-0.0, -0.0, 4.2616], [0.0, 1.560982, 6.3924], [-0.0, -0.0, 8.5232], [0.0, 1.560982, 10.654], [-1.35185, 2.341473, -0.0], [-1.35185, 3.902455, 2.1308], [-1.35185, 2.341473, 4.2616], [-1.35185, 3.902455, 6.3924], [-1.35185, 2.341473, 8.5232], [-1.35185, 3.902455, 10.654], [-2.7037, 4.682946, -0.0], [-2.7037, 6.243928, 2.1308], [-2.7037, 4.682946, 4.2616], [-2.7037, 6.243928, 6.3924], [-2.7037, 4.682946, 8.5232], [-2.7037, 6.243928, 10.654], [-4.05555, 7.024419, -0.0], [-4.05555, 8.585401, 2.1308], [-4.05555, 7.024419, 4.2616], [-4.05555, 8.585401, 6.3924], [-4.05555, 7.024419, 8.5232], [-4.05555, 8.585401, 10.654], [2.7037, -0.0, -0.0], [2.7037, 1.560982, 2.1308], [2.7037, -0.0, 4.2616], [2.7037, 1.560982, 6.3924], [2.7037, -0.0, 8.5232], [2.7037, 1.560982, 10.654], [1.35185, 2.341473, -0.0], [1.35185, 3.902455, 2.1308], [1.35185, 2.341473, 4.2616], [1.35185, 3.902455, 6.3924], [1.35185, 2.341473, 8.5232], [1.35185, 3.902455, 10.654], [-0.0, 4.682946, -0.0], [0.0, 6.243928, 2.1308], [-0.0, 4.682946, 4.2616], [0.0, 6.243928, 6.3924], [-0.0, 4.682946, 8.5232], [0.0, 6.243928, 10.654], [-1.35185, 7.024419, -0.0], [-1.35185, 8.585401, 2.1308], [-1.35185, 7.024419, 4.2616], [-1.35185, 8.585401, 6.3924], [-1.35185, 7.024419, 8.5232], [-1.35185, 8.585401, 10.654], [5.4074, -0.0, -0.0], [5.4074, 1.560982, 2.1308], [5.4074, -0.0, 4.2616], [5.4074, 1.560982, 6.3924], [5.4074, -0.0, 8.5232], [5.4074, 1.560982, 10.654], [4.05555, 2.341473, -0.0], [4.05555, 3.902455, 2.1308], [4.05555, 2.341473, 4.2616], [4.05555, 3.902455, 6.3924], [4.05555, 2.341473, 8.5232], [4.05555, 3.902455, 10.654], [2.7037, 4.682946, -0.0], [2.7037, 6.243928, 2.1308], [2.7037, 4.682946, 4.2616], [2.7037, 6.243928, 6.3924], [2.7037, 4.682946, 8.5232], [2.7037, 6.243928, 10.654], [1.35185, 7.024419, -0.0], [1.35185, 8.585401, 2.1308], [1.35185, 7.024419, 4.2616], [1.35185, 8.585401, 6.3924], [1.35185, 7.024419, 8.5232], [1.35185, 8.585401, 10.654], [8.1111, -0.0, -0.0], [8.1111, 1.560982, 2.1308], [8.1111, -0.0, 4.2616], [8.1111, 1.560982, 6.3924], [8.1111, -0.0, 8.5232], [8.1111, 1.560982, 10.654], [6.75925, 2.341473, -0.0], [6.75925, 3.902455, 2.1308], [6.75925, 2.341473, 4.2616], [6.75925, 3.902455, 6.3924], [6.75925, 2.341473, 8.5232], [6.75925, 3.902455, 10.654], [5.4074, 4.682946, -0.0], [5.4074, 6.243928, 2.1308], [5.4074, 4.682946, 4.2616], [5.4074, 6.243928, 6.3924], [5.4074, 4.682946, 8.5232], [5.4074, 6.243928, 10.654], [4.05555, 7.024419, -0.0], [4.05555, 8.585401, 2.1308], [4.05555, 7.024419, 4.2616], [4.05555, 8.585401, 6.3924], [4.05555, 7.024419, 8.5232], [4.05555, 8.585401, 10.654]]}}, {"cell": "grain with one Pt", "site": "in place of one Ru, 12 neighbours at 2.67–2.72 Å and the next at 3.78", "energy_from_the_grain_eV": 0.0, "k_mesh": [5, 5, 5], "energy_eV": -572153.4651523047, "stress_GPa": [[-0.55, -0.0, -0.0], [-0.0, -0.55, -0.0], [-0.0, -0.0, -0.6459]], "total_site_moment_bohr_magnetons": 0.0, "start_made_by": "relaxation in the learned potential PET-OMat", "start_angstrom": {"symbols": ["Pt", "Ru", "Ru", "Ru", "Ru", "Ru", "Ru", "Ru", "Ru", "Ru", "Ru", "Ru", "Ru", "Ru", "Ru", "Ru", "Ru", "Ru", "Ru", "Ru", "Ru", "Ru", "Ru", "Ru", "Ru", "Ru", "Ru", "Ru", "Ru", "Ru", "Ru", "Ru", "Ru", "Ru", "Ru", "Ru", "Ru", "Ru", "Ru", "Ru", "Ru", "Ru", "Ru", "Ru", "Ru", "Ru", "Ru", "Ru", "Ru", "Ru", "Ru", "Ru", "Ru", "Ru", "Ru", "Ru", "Ru", "Ru", "Ru", "Ru", "Ru", "Ru", "Ru", "Ru", "Ru", "Ru", "Ru", "Ru", "Ru", "Ru", "Ru", "Ru", "Ru", "Ru", "Ru", "Ru", "Ru", "Ru", "Ru", "Ru", "Ru", "Ru", "Ru", "Ru", "Ru", "Ru", "Ru", "Ru", "Ru", "Ru", "Ru", "Ru", "Ru", "Ru", "Ru", "Ru"], "cell": [[10.8148, 0.0, 0.0], [-5.4074, 9.365892, 0.0], [0.0, 0.0, 12.7848]], "positions": [[0.000944, 0.003896, 0.004883], [0.000944, 1.577833, 2.162289], [0.000944, 0.003896, 4.270713], [0.000944, 1.565822, 6.397283], [0.000944, 0.003896, 8.523853], [0.000944, 1.577833, 10.632277], [-1.35956, 2.363972, 0.004883], [-1.352013, 3.908777, 2.138933], [-1.351695, 2.347661, 4.267533], [-1.350736, 3.906846, 6.397283], [-1.351695, 2.347661, 8.527034], [-1.352013, 3.908777, 10.655633], [-2.700557, 4.688112, 0.004883], [-2.701208, 6.245653, 2.138933], [-2.702742, 4.686851, 4.268101], [-2.702243, 6.247724, 6.397283], [-2.702742, 4.686851, 8.526466], [-2.701208, 6.245653, 10.655633], [-4.042823, 7.011519, 0.004883], [-4.043387, 8.58282, 2.162289], [-4.053016, 7.026487, 4.267533], [-4.053789, 8.588826, 6.397283], [-4.053016, 7.026487, 8.527034], [-4.043387, 8.58282, 10.632277], [2.725081, 0.00209, 0.004883], [2.705632, 1.565449, 2.13581], [2.707023, 0.003434, 4.267533], [2.704854, 1.565, 6.397283], [2.707023, 0.003434, 8.527034], [2.705632, 1.565449, 10.658757], [1.361448, 2.363972, 0.004883], [1.353901, 3.908777, 2.138933], [1.353583, 2.347661, 4.267533], [1.352624, 3.906846, 6.397283], [1.353583, 2.347661, 8.527034], [1.353901, 3.908777, 10.655633], [0.000944, 4.686451, 0.004883], [0.000944, 6.247824, 2.135465], [0.000944, 4.68849, 4.266281], [0.000944, 6.247824, 6.397283], [0.000944, 4.68849, 8.528285], [0.000944, 6.247824, 10.659101], [-1.351245, 7.028511, 0.004883], [-1.348252, 8.589043, 2.138933], [-1.349479, 7.027491, 4.266281], [-1.350563, 8.588903, 6.397283], [-1.349479, 7.027491, 8.528285], [-1.348252, 8.589043, 10.655633], [5.408344, 0.001358, 0.004883], [5.408344, 1.565576, 2.13805], [5.408344, 0.00388, 4.268101], [5.408344, 1.565462, 6.397283], [5.408344, 0.00388, 8.526466], [5.408344, 1.565576, 10.656516], [4.057152, 2.345749, 0.004883], [4.057098, 3.906003, 2.13805], [4.055557, 2.344828, 4.266845], [4.056999, 3.90606, 6.397283], [4.055557, 2.344828, 8.527721], [4.057098, 3.906003, 10.656516], [2.702446, 4.688112, 0.004883], [2.703097, 6.245653, 2.138933], [2.70463, 4.686851, 4.268101], [2.704131, 6.247724, 6.397283], [2.70463, 4.686851, 8.526466], [2.703097, 6.245653, 10.655633], [1.353133, 7.028511, 0.004883], [1.35014, 8.589043, 2.138933], [1.351367, 7.027491, 4.266281], [1.352451, 8.588903, 6.397283], [1.351367, 7.027491, 8.528285], [1.35014, 8.589043, 10.655633], [8.091607, 0.00209, 0.004883], [8.111057, 1.565449, 2.13581], [8.109666, 0.003434, 4.267533], [8.111834, 1.565, 6.397283], [8.109666, 0.003434, 8.527034], [8.111057, 1.565449, 10.658757], [6.759536, 2.345749, 0.004883], [6.75959, 3.906003, 2.13805], [6.761131, 2.344828, 4.266845], [6.759689, 3.90606, 6.397283], [6.761131, 2.344828, 8.527721], [6.75959, 3.906003, 10.656516], [5.408344, 4.686083, 0.004883], [5.408344, 6.246684, 2.13581], [5.408344, 4.687924, 4.266845], [5.408344, 6.247582, 6.397283], [5.408344, 4.687924, 8.527721], [5.408344, 6.246684, 10.658757], [4.044711, 7.011519, 0.004883], [4.045275, 8.58282, 2.162289], [4.054904, 7.026487, 4.267533], [4.055677, 8.588826, 6.397283], [4.054904, 7.026487, 8.527034], [4.045275, 8.58282, 10.632277]]}, "relaxed_by_dft_angstrom": {"symbols": ["Pt", "Ru", "Ru", "Ru", "Ru", "Ru", "Ru", "Ru", "Ru", "Ru", "Ru", "Ru", "Ru", "Ru", "Ru", "Ru", "Ru", "Ru", "Ru", "Ru", "Ru", "Ru", "Ru", "Ru", "Ru", "Ru", "Ru", "Ru", "Ru", "Ru", "Ru", "Ru", "Ru", "Ru", "Ru", "Ru", "Ru", "Ru", "Ru", "Ru", "Ru", "Ru", "Ru", "Ru", "Ru", "Ru", "Ru", "Ru", "Ru", "Ru", "Ru", "Ru", "Ru", "Ru", "Ru", "Ru", "Ru", "Ru", "Ru", "Ru", "Ru", "Ru", "Ru", "Ru", "Ru", "Ru", "Ru", "Ru", "Ru", "Ru", "Ru", "Ru", "Ru", "Ru", "Ru", "Ru", "Ru", "Ru", "Ru", "Ru", "Ru", "Ru", "Ru", "Ru", "Ru", "Ru", "Ru", "Ru", "Ru", "Ru", "Ru", "Ru", "Ru", "Ru", "Ru", "Ru"], "cell": [[10.8148, 0.0, 0.0], [-5.4074, 9.365892, 0.0], [0.0, 0.0, 12.7848]], "positions": [[0.000944, 0.003896, 0.004883], [0.000944, 1.577574, 2.163107], [0.000944, 0.003896, 4.273717], [0.000944, 1.565952, 6.397283], [0.000944, 0.003896, 8.520849], [0.000944, 1.577574, 10.631459], [-1.356599, 2.361263, 0.004883], [-1.352896, 3.908422, 2.137947], [-1.351013, 2.348237, 4.267063], [-1.351038, 3.906159, 6.397283], [-1.351013, 2.348237, 8.527503], [-1.352896, 3.908422, 10.65662], [-2.701881, 4.687348, 0.004883], [-2.701958, 6.245066, 2.137947], [-2.703059, 4.686667, 4.267093], [-2.702988, 6.247806, 6.397283], [-2.703059, 4.686667, 8.527473], [-2.701958, 6.245066, 10.65662], [-4.043688, 7.015438, 0.004883], [-4.043612, 8.58295, 2.163107], [-4.052176, 7.026789, 4.267063], [-4.053676, 8.58876, 6.397283], [-4.052176, 7.026789, 8.527503], [-4.043612, 8.58295, 10.631459], [2.721255, 0.00088, 0.004883], [2.706398, 1.565891, 2.136346], [2.70718, 0.002555, 4.267063], [2.705553, 1.565403, 6.397283], [2.70718, 0.002555, 8.527503], [2.706398, 1.565891, 10.65822], [1.358487, 2.361263, 0.004883], [1.354784, 3.908422, 2.137947], [1.352901, 2.348237, 4.267063], [1.352926, 3.906159, 6.397283], [1.352901, 2.348237, 8.527503], [1.354784, 3.908422, 10.65662], [0.000944, 4.686863, 0.004883], [0.000944, 6.247824, 2.13664], [0.000944, 4.687202, 4.265553], [0.000944, 6.247824, 6.397283], [0.000944, 4.687202, 8.529013], [0.000944, 6.247824, 10.657927], [-1.350888, 7.028305, 0.004883], [-1.348118, 8.589986, 2.137947], [-1.350594, 7.028135, 4.265553], [-1.351006, 8.589508, 6.397283], [-1.350594, 7.028135, 8.529013], [-1.348118, 8.589986, 10.65662], [5.408344, 0.002886, 0.004883], [5.408344, 1.564981, 2.137226], [5.408344, 0.004246, 4.267093], [5.408344, 1.565408, 6.397283], [5.408344, 0.004246, 8.527473], [5.408344, 1.564981, 10.65734], [4.05728, 2.345823, 0.004883], [4.056583, 3.9063, 2.137226], [4.05555, 2.344825, 4.266267], [4.056952, 3.906087, 6.397283], [4.05555, 2.344825, 8.528299], [4.056583, 3.9063, 10.65734], [2.703769, 4.687348, 0.004883], [2.703846, 6.245066, 2.137947], [2.704947, 4.686667, 4.267093], [2.704877, 6.247806, 6.397283], [2.704947, 4.686667, 8.527473], [2.703846, 6.245066, 10.65662], [1.352776, 7.028305, 0.004883], [1.350006, 8.589986, 2.137947], [1.352482, 7.028135, 4.265553], [1.352894, 8.589508, 6.397283], [1.352482, 7.028135, 8.529013], [1.350006, 8.589986, 10.65662], [8.095433, 0.00088, 0.004883], [8.11029, 1.565891, 2.136346], [8.109508, 0.002555, 4.267063], [8.111135, 1.565403, 6.397283], [8.109508, 0.002555, 8.527503], [8.11029, 1.565891, 10.65822], [6.759408, 2.345823, 0.004883], [6.760106, 3.9063, 2.137226], [6.761138, 2.344825, 4.266267], [6.759736, 3.906087, 6.397283], [6.761138, 2.344825, 8.528299], [6.760106, 3.9063, 10.65734], [5.408344, 4.685935, 0.004883], [5.408344, 6.245799, 2.136346], [5.408344, 4.687932, 4.266267], [5.408344, 6.246775, 6.397283], [5.408344, 4.687932, 8.528299], [5.408344, 6.245799, 10.65822], [4.045576, 7.015438, 0.004883], [4.0455, 8.58295, 2.163107], [4.054064, 7.026789, 4.267063], [4.055564, 8.58876, 6.397283], [4.054064, 7.026789, 8.527503], [4.0455, 8.58295, 10.631459]]}}, {"cell": "clean Σ7(21-30) tilt boundary", "k_mesh": [4, 5, 2], "energy_eV": -518367.3519199305, "stress_GPa": [[-1.9468, 0.0, -0.1943], [0.0, -1.3993, 0.0], [-0.1943, 0.0, 0.2941]], "total_site_moment_bohr_magnetons": 0.0, "start_made_by": "relaxation in the learned potential PET-OMat", "start_angstrom": {"symbols": ["Ru", "Ru", "Ru", "Ru", "Ru", "Ru", "Ru", "Ru", "Ru", "Ru", "Ru", "Ru", "Ru", "Ru", "Ru", "Ru", "Ru", "Ru", "Ru", "Ru", "Ru", "Ru", "Ru", "Ru", "Ru", "Ru", "Ru", "Ru", "Ru", "Ru", "Ru", "Ru", "Ru", "Ru", "Ru", "Ru", "Ru", "Ru", "Ru", "Ru", "Ru", "Ru", "Ru", "Ru", "Ru", "Ru", "Ru", "Ru", "Ru", "Ru", "Ru", "Ru", "Ru", "Ru", "Ru", "Ru", "Ru", "Ru", "Ru", "Ru", "Ru", "Ru", "Ru", "Ru", "Ru", "Ru", "Ru", "Ru", "Ru", "Ru", "Ru", "Ru", "Ru", "Ru", "Ru", "Ru", "Ru", "Ru", "Ru", "Ru", "Ru", "Ru", "Ru", "Ru", "Ru", "Ru", "Ru", "Ru"], "cell": [[8.5232, 0.0, 0.0], [0.0, 7.153318, 0.0], [1.70464, 0.0, 19.963102]], "positions": [[2.776011, 2.467743, 15.39918], [4.81435, 0.773659, 15.719902], [2.808859, 4.809463, 16.422258], [4.910156, 3.308868, 16.615351], [2.728512, 0.270566, 17.133561], [4.891483, 5.930057, 17.470215], [2.756211, 2.788362, 18.078582], [4.881137, 1.284975, 18.338855], [2.767071, 5.379304, 18.95498], [4.892705, 3.832356, 19.229319], [2.755168, 0.773532, 19.828741], [3.191268, 6.391709, 0.158224], [1.053731, 3.332886, 0.757645], [3.179365, 1.785938, 1.031984], [1.065299, 5.880266, 1.648109], [3.190225, 4.376879, 1.908382], [1.054953, 1.235184, 2.516749], [3.217925, 6.894676, 2.853404], [1.03628, 3.856374, 3.371614], [3.137577, 2.355778, 3.564706], [1.132086, 6.391582, 4.267062], [3.170425, 4.697498, 4.587784], [1.891945, 6.044402, 14.569336], [4.115206, 4.350318, 14.248614], [1.859097, 1.232805, 13.546257], [4.0194, 6.885527, 13.353165], [1.939445, 3.847225, 12.834955], [4.038073, 2.353398, 12.4983], [1.911745, 6.365021, 11.889934], [4.048419, 4.861634, 11.62966], [1.900885, 1.802645, 11.013536], [4.036851, 0.255697, 10.739197], [1.912788, 4.350191, 10.139775], [4.033648, 2.81505, 9.847189], [1.909585, 6.909545, 9.247768], [4.045551, 5.362597, 8.973429], [1.898017, 2.303607, 8.357304], [4.034691, 0.800221, 8.097031], [1.908363, 4.811843, 7.488664], [4.006992, 3.318017, 7.15201], [1.927036, 0.279715, 6.6338], [4.087339, 5.932437, 6.440707], [1.83123, 2.814923, 5.738351], [4.054491, 1.120839, 5.417629], [7.037611, 2.467743, 15.39918], [9.07595, 0.773659, 15.719902], [7.070459, 4.809463, 16.422258], [9.171756, 3.308868, 16.615351], [6.990112, 0.270566, 17.133561], [9.153083, 5.930057, 17.470215], [7.017811, 2.788362, 18.078582], [9.142737, 1.284975, 18.338855], [7.028671, 5.379304, 18.95498], [9.154305, 3.832356, 19.229319], [7.016768, 0.773532, 19.828741], [7.452868, 6.391709, 0.158224], [5.315331, 3.332886, 0.757645], [7.440965, 1.785938, 1.031984], [5.326899, 5.880266, 1.648109], [7.451825, 4.376879, 1.908382], [5.316553, 1.235184, 2.516749], [7.479525, 6.894676, 2.853404], [5.29788, 3.856374, 3.371614], [7.399177, 2.355778, 3.564706], [5.393686, 6.391582, 4.267062], [7.432025, 4.697498, 4.587784], [6.153545, 6.044402, 14.569336], [8.376806, 4.350318, 14.248614], [6.120697, 1.232805, 13.546257], [8.281, 6.885527, 13.353165], [6.201045, 3.847225, 12.834955], [8.299673, 2.353398, 12.4983], [6.173345, 6.365021, 11.889934], [8.310019, 4.861634, 11.62966], [6.162485, 1.802645, 11.013536], [8.298451, 0.255697, 10.739197], [6.174388, 4.350191, 10.139775], [8.295248, 2.81505, 9.847189], [6.171185, 6.909545, 9.247768], [8.307151, 5.362597, 8.973429], [6.159617, 2.303607, 8.357304], [8.296291, 0.800221, 8.097031], [6.169963, 4.811843, 7.488664], [8.268592, 3.318017, 7.15201], [6.188636, 0.279715, 6.6338], [8.348939, 5.932437, 6.440707], [6.09283, 2.814923, 5.738351], [8.316091, 1.120839, 5.417629]]}, "relaxed_by_dft_angstrom": {"symbols": ["Ru", "Ru", "Ru", "Ru", "Ru", "Ru", "Ru", "Ru", "Ru", "Ru", "Ru", "Ru", "Ru", "Ru", "Ru", "Ru", "Ru", "Ru", "Ru", "Ru", "Ru", "Ru", "Ru", "Ru", "Ru", "Ru", "Ru", "Ru", "Ru", "Ru", "Ru", "Ru", "Ru", "Ru", "Ru", "Ru", "Ru", "Ru", "Ru", "Ru", "Ru", "Ru", "Ru", "Ru", "Ru", "Ru", "Ru", "Ru", "Ru", "Ru", "Ru", "Ru", "Ru", "Ru", "Ru", "Ru", "Ru", "Ru", "Ru", "Ru", "Ru", "Ru", "Ru", "Ru", "Ru", "Ru", "Ru", "Ru", "Ru", "Ru", "Ru", "Ru", "Ru", "Ru", "Ru", "Ru", "Ru", "Ru", "Ru", "Ru", "Ru", "Ru", "Ru", "Ru", "Ru", "Ru", "Ru", "Ru"], "cell": [[8.5232, 0.0, 0.0], [0.0, 7.153318, 0.0], [1.70464, 0.0, 19.963102]], "positions": [[2.792939, 2.470579, 15.385663], [4.820038, 0.774963, 15.722525], [2.79721, 4.809615, 16.422747], [4.915034, 3.316141, 16.624051], [2.727698, 0.266132, 17.116726], [4.895806, 5.927528, 17.459346], [2.752251, 2.7919, 18.072593], [4.882865, 1.288611, 18.333454], [2.772863, 5.387952, 18.953972], [4.893718, 3.840813, 19.221853], [2.755332, 0.76991, 19.826138], [3.191104, 6.395331, 0.160826], [1.052719, 3.324428, 0.765111], [3.173573, 1.777289, 1.032992], [1.063571, 5.87663, 1.65351], [3.194185, 4.373341, 1.914371], [1.05063, 1.237713, 2.527618], [3.218738, 6.89911, 2.870238], [1.031402, 3.849101, 3.362913], [3.149226, 2.355627, 3.564217], [1.126398, 6.390279, 4.264439], [3.153497, 4.694662, 4.601301], [1.875017, 6.047238, 14.582852], [4.109518, 4.351622, 14.24599], [1.870746, 1.232956, 13.545768], [4.014522, 6.8928, 13.344464], [1.940258, 3.842791, 12.851789], [4.03375, 2.350869, 12.509169], [1.915705, 6.368559, 11.895922], [4.046691, 4.86527, 11.635061], [1.895093, 1.811293, 11.014543], [4.035839, 0.264154, 10.746662], [1.912624, 4.346569, 10.142377], [4.033812, 2.818672, 9.844587], [1.910598, 6.901087, 9.240302], [4.051343, 5.353948, 8.972421], [1.899745, 2.299971, 8.351903], [4.030731, 0.796682, 8.091042], [1.912686, 4.814372, 7.477795], [4.006178, 3.322451, 7.135175], [1.931914, 0.272442, 6.6425], [4.07569, 5.932286, 6.441196], [1.836918, 2.81362, 5.740974], [4.071419, 1.118003, 5.404112], [7.054539, 2.470579, 15.385663], [9.081638, 0.774963, 15.722525], [7.05881, 4.809615, 16.422747], [9.176634, 3.316141, 16.624051], [6.989298, 0.266132, 17.116726], [9.157406, 5.927528, 17.459346], [7.013851, 2.7919, 18.072593], [9.144465, 1.288611, 18.333454], [7.034463, 5.387952, 18.953972], [9.155318, 3.840813, 19.221853], [7.016932, 0.76991, 19.826138], [7.452704, 6.395331, 0.160826], [5.314319, 3.324428, 0.765111], [7.435173, 1.777289, 1.032992], [5.325171, 5.87663, 1.65351], [7.455785, 4.373341, 1.914371], [5.31223, 1.237713, 2.527618], [7.480338, 6.89911, 2.870238], [5.293002, 3.849101, 3.362913], [7.410826, 2.355627, 3.564217], [5.387998, 6.390279, 4.264439], [7.415097, 4.694662, 4.601301], [6.136617, 6.047238, 14.582852], [8.371118, 4.351622, 14.24599], [6.132346, 1.232956, 13.545768], [8.276122, 6.8928, 13.344464], [6.201858, 3.842791, 12.851789], [8.29535, 2.350869, 12.509169], [6.177305, 6.368559, 11.895922], [8.308291, 4.86527, 11.635061], [6.156693, 1.811293, 11.014543], [8.297439, 0.264154, 10.746662], [6.174224, 4.346569, 10.142377], [8.295412, 2.818672, 9.844587], [6.172198, 6.901087, 9.240302], [8.312943, 5.353948, 8.972421], [6.161345, 2.299971, 8.351903], [8.292331, 0.796682, 8.091042], [6.174286, 4.814372, 7.477795], [8.267778, 3.322451, 7.135175], [6.193514, 0.272442, 6.6425], [8.33729, 5.932286, 6.441196], [6.098518, 2.81362, 5.740974], [8.333019, 1.118003, 5.404112]]}}, {"cell": "Σ7(21-30) tilt boundary with one Pt", "site": "in place of one Ru, 0.0 Å from site 2, 10 neighbours at 2.62–2.82 Å and the next at 3.65", "energy_from_the_grain_eV": -0.496, "k_mesh": [4, 5, 2], "energy_eV": -525013.8866423912, "stress_GPa": [[-2.1765, -0.0214, 0.1761], [-0.0214, -1.6272, 0.145], [0.1761, 0.145, -0.642]], "total_site_moment_bohr_magnetons": 0.0, "start_made_by": "relaxation in the learned potential PET-OMat", "start_angstrom": {"symbols": ["Ru", "Ru", "Ru", "Ru", "Ru", "Ru", "Ru", "Ru", "Ru", "Ru", "Ru", "Ru", "Ru", "Ru", "Ru", "Ru", "Ru", "Ru", "Ru", "Ru", "Ru", "Ru", "Ru", "Ru", "Ru", "Ru", "Ru", "Ru", "Ru", "Ru", "Ru", "Ru", "Ru", "Ru", "Ru", "Ru", "Ru", "Ru", "Ru", "Ru", "Ru", "Ru", "Pt", "Ru", "Ru", "Ru", "Ru", "Ru", "Ru", "Ru", "Ru", "Ru", "Ru", "Ru", "Ru", "Ru", "Ru", "Ru", "Ru", "Ru", "Ru", "Ru", "Ru", "Ru", "Ru", "Ru", "Ru", "Ru", "Ru", "Ru", "Ru", "Ru", "Ru", "Ru", "Ru", "Ru", "Ru", "Ru", "Ru", "Ru", "Ru", "Ru", "Ru", "Ru", "Ru", "Ru", "Ru", "Ru"], "cell": [[8.5232, 0.0, 0.0], [0.0, 7.153318, 0.0], [1.70464, 0.0, 19.963102]], "positions": [[2.800127, 2.474742, 15.387059], [4.823839, 0.78371, 15.728331], [2.806836, 4.81409, 16.427201], [4.923985, 3.32288, 16.62448], [2.735632, 0.271841, 17.119794], [4.905814, 5.934268, 17.459784], [2.761898, 2.797722, 18.070948], [4.893069, 1.296681, 18.333149], [2.783127, 5.39578, 18.954727], [4.904615, 3.847764, 19.219516], [2.767697, 0.779519, 19.826679], [3.201398, 6.404382, 0.161138], [1.06369, 3.332447, 0.762433], [3.188139, 1.78759, 1.031245], [1.075188, 5.882137, 1.655343], [3.210087, 4.380241, 1.899329], [1.067572, 1.244346, 2.520447], [3.230246, 6.903144, 2.874163], [1.043029, 3.861195, 3.344442], [3.186734, 2.368418, 3.557058], [1.129109, 6.408648, 4.268553], [3.182227, 4.738724, 4.566902], [1.865483, 6.047236, 14.594244], [4.10434, 4.356816, 14.251556], [1.862926, 1.231667, 13.555074], [4.004977, 6.894226, 13.355315], [1.932138, 3.840428, 12.86318], [4.024357, 2.349892, 12.523609], [1.906039, 6.367921, 11.908127], [4.037018, 4.863788, 11.648043], [1.884601, 1.816888, 11.022459], [4.02422, 0.263433, 10.758454], [1.900897, 4.344502, 10.155188], [4.024682, 2.814302, 9.856861], [1.898793, 6.887951, 9.249867], [4.046422, 5.35414, 8.990929], [1.888539, 2.289142, 8.381638], [4.019519, 0.790174, 8.099422], [1.900771, 4.843356, 7.521571], [4.012155, 3.3259, 7.172149], [1.913654, 0.243614, 6.657766], [4.065093, 5.908019, 6.451312], [1.81645, 2.808275, 5.728627], [4.066069, 1.094465, 5.397753], [7.062502, 2.474202, 15.386515], [9.086049, 0.783466, 15.729223], [7.068642, 4.814046, 16.426607], [9.185616, 3.322692, 16.625486], [6.997623, 0.271823, 17.118979], [9.167658, 5.933995, 17.460231], [7.023933, 2.797825, 18.070365], [9.154808, 1.296241, 18.33563], [7.045405, 5.395673, 18.95365], [9.166944, 3.847778, 19.220288], [7.028013, 0.77703, 19.825439], [7.4647, 6.403197, 0.162152], [5.329032, 3.330925, 0.758589], [7.447485, 1.784644, 1.033494], [5.338444, 5.88519, 1.650521], [7.465584, 4.379603, 1.907743], [5.327382, 1.244311, 2.521908], [7.49097, 6.905502, 2.870951], [5.310884, 3.857137, 3.352836], [7.424402, 2.359943, 3.570018], [5.393391, 6.399835, 4.269645], [7.423877, 4.701757, 4.592033], [6.126605, 6.047764, 14.594443], [8.367079, 4.356281, 14.251678], [6.12528, 1.232156, 13.553914], [8.267532, 6.893596, 13.356013], [6.193957, 3.840768, 12.864817], [8.287611, 2.349729, 12.523325], [6.167482, 6.368258, 11.909253], [8.298444, 4.863948, 11.647897], [6.145769, 1.810495, 11.026717], [8.28776, 0.263636, 10.759012], [6.162462, 4.343049, 10.160709], [8.281502, 2.815027, 9.856604], [6.159259, 6.90196, 9.253889], [8.292508, 5.354636, 8.991345], [6.148594, 2.294053, 8.365218], [8.276965, 0.79086, 8.104319], [6.16043, 4.814244, 7.499054], [8.236169, 3.326059, 7.171272], [6.177267, 0.26391, 6.651414], [8.318274, 5.917626, 6.452041], [6.087146, 2.823754, 5.744828], [8.294258, 1.098329, 5.419709]]}, "relaxed_by_dft_angstrom": {"symbols": ["Ru", "Ru", "Ru", "Ru", "Ru", "Ru", "Ru", "Ru", "Ru", "Ru", "Ru", "Ru", "Ru", "Ru", "Ru", "Ru", "Ru", "Ru", "Ru", "Ru", "Ru", "Ru", "Ru", "Ru", "Ru", "Ru", "Ru", "Ru", "Ru", "Ru", "Ru", "Ru", "Ru", "Ru", "Ru", "Ru", "Ru", "Ru", "Ru", "Ru", "Ru", "Ru", "Pt", "Ru", "Ru", "Ru", "Ru", "Ru", "Ru", "Ru", "Ru", "Ru", "Ru", "Ru", "Ru", "Ru", "Ru", "Ru", "Ru", "Ru", "Ru", "Ru", "Ru", "Ru", "Ru", "Ru", "Ru", "Ru", "Ru", "Ru", "Ru", "Ru", "Ru", "Ru", "Ru", "Ru", "Ru", "Ru", "Ru", "Ru", "Ru", "Ru", "Ru", "Ru", "Ru", "Ru", "Ru", "Ru"], "cell": [[8.5232, 0.0, 0.0], [0.0, 7.153318, 0.0], [1.70464, 0.0, 19.963102]], "positions": [[2.80042, 2.473301, 15.387574], [4.8277, 0.785145, 15.728291], [2.811644, 4.814745, 16.428681], [4.925931, 3.322998, 16.621144], [2.73963, 0.271478, 17.117428], [4.909502, 5.935555, 17.455804], [2.766695, 2.798444, 18.070823], [4.898103, 1.297228, 18.3293], [2.790588, 5.397864, 18.953971], [4.909728, 3.848354, 19.216537], [2.773592, 0.781023, 19.824745], [3.208512, 6.405795, 0.159844], [1.072412, 3.333265, 0.759214], [3.191802, 1.788823, 1.027302], [1.081839, 5.881342, 1.655445], [3.217464, 4.382895, 1.893947], [1.077766, 1.242647, 2.509612], [3.234222, 6.90369, 2.867923], [1.057459, 3.856773, 3.349683], [3.202073, 2.365301, 3.546607], [1.134117, 6.411276, 4.270548], [3.201089, 4.730208, 4.558438], [1.866652, 6.045549, 14.593739], [4.102523, 4.358739, 14.251405], [1.856744, 1.232094, 13.555496], [4.003018, 6.8937, 13.356865], [1.929067, 3.839632, 12.863665], [4.020804, 2.351175, 12.529123], [1.90226, 6.368596, 11.910166], [4.03016, 4.866067, 11.650699], [1.878125, 1.81704, 11.026649], [4.019231, 0.262758, 10.758948], [1.894632, 4.34363, 10.15729], [4.01912, 2.810863, 9.857294], [1.891727, 6.884715, 9.249418], [4.039985, 5.355124, 8.992866], [1.87795, 2.295135, 8.385781], [4.010299, 0.790635, 8.10789], [1.890972, 4.826457, 7.535492], [4.008361, 3.320572, 7.180089], [1.899777, 0.252111, 6.657735], [4.052849, 5.9114, 6.452633], [1.81929, 2.80468, 5.72774], [4.044409, 1.097968, 5.415434], [7.062586, 2.473204, 15.386136], [9.089541, 0.78458, 15.729862], [7.073893, 4.815035, 16.427298], [9.187132, 3.322013, 16.62314], [7.002121, 0.271373, 17.116599], [9.171344, 5.934894, 17.457497], [7.027778, 2.798677, 18.069586], [9.160111, 1.296978, 18.333252], [7.052799, 5.397882, 18.952118], [9.172471, 3.847675, 19.218393], [7.033733, 0.779097, 19.823954], [7.471714, 6.404257, 0.161249], [5.337838, 3.33171, 0.753927], [7.45453, 1.787533, 1.029439], [5.346276, 5.886106, 1.647748], [7.475414, 4.382244, 1.906272], [5.338192, 1.245588, 2.509145], [7.495974, 6.906725, 2.868157], [5.320797, 3.859277, 3.346311], [7.436334, 2.362543, 3.564696], [5.391074, 6.411252, 4.270159], [7.433928, 4.705526, 4.582465], [6.126802, 6.046604, 14.594307], [8.366111, 4.356849, 14.25073], [6.120902, 1.230666, 13.553573], [8.266631, 6.892068, 13.357717], [6.190459, 3.840577, 12.866497], [8.282869, 2.350246, 12.525115], [6.163449, 6.36626, 11.910607], [8.292251, 4.865516, 11.65036], [6.138996, 1.811917, 11.030218], [8.282953, 0.262257, 10.760057], [6.156089, 4.342183, 10.161447], [8.27639, 2.811646, 9.85863], [6.151852, 6.901185, 9.255524], [8.285443, 5.354694, 8.99393], [6.139565, 2.291685, 8.368063], [8.269753, 0.788648, 8.114243], [6.149886, 4.813875, 7.504112], [8.224832, 3.32059, 7.175304], [6.164462, 0.264446, 6.65412], [8.317101, 5.910706, 6.456089], [6.086392, 2.827813, 5.738833], [8.269887, 1.091966, 5.429483]]}}, {"cell": "Σ7(21-30) tilt boundary with one Pt", "site": "in place of one Ru, 0.0 Å from site 1, 10 neighbours at 2.47–2.70 Å and the next at 3.62", "energy_from_the_grain_eV": -0.195, "k_mesh": [4, 5, 2], "energy_eV": -525013.587883125, "stress_GPa": [[-2.3704, -0.0238, -0.1015], [-0.0238, -1.8212, -0.0021], [-0.1015, -0.0021, -0.5016]], "total_site_moment_bohr_magnetons": 0.0, "start_made_by": "relaxation in the learned potential PET-OMat", "start_angstrom": {"symbols": ["Ru", "Ru", "Pt", "Ru", "Ru", "Ru", "Ru", "Ru", "Ru", "Ru", "Ru", "Ru", "Ru", "Ru", "Ru", "Ru", "Ru", "Ru", "Ru", "Ru", "Ru", "Ru", "Ru", "Ru", "Ru", "Ru", "Ru", "Ru", "Ru", "Ru", "Ru", "Ru", "Ru", "Ru", "Ru", "Ru", "Ru", "Ru", "Ru", "Ru", "Ru", "Ru", "Ru", "Ru", "Ru", "Ru", "Ru", "Ru", "Ru", "Ru", "Ru", "Ru", "Ru", "Ru", "Ru", "Ru", "Ru", "Ru", "Ru", "Ru", "Ru", "Ru", "Ru", "Ru", "Ru", "Ru", "Ru", "Ru", "Ru", "Ru", "Ru", "Ru", "Ru", "Ru", "Ru", "Ru", "Ru", "Ru", "Ru", "Ru", "Ru", "Ru", "Ru", "Ru", "Ru", "Ru", "Ru", "Ru"], "cell": [[8.5232, 0.0, 0.0], [0.0, 7.153318, 0.0], [1.70464, 0.0, 19.963102]], "positions": [[2.797325, 2.456912, 15.371758], [4.820068, 0.771884, 15.732233], [2.794457, 4.818589, 16.457759], [4.935537, 3.305791, 16.627408], [2.727122, 0.282212, 17.134343], [4.925955, 5.942796, 17.479286], [2.753794, 2.763715, 18.093539], [4.891739, 1.290473, 18.346818], [2.771442, 5.40158, 19.000905], [4.893959, 3.841362, 19.228494], [2.75628, 0.773282, 19.832698], [3.196575, 6.400366, 0.176792], [1.05349, 3.325959, 0.773605], [3.175869, 1.780343, 1.043876], [1.064611, 5.876374, 1.66079], [3.197026, 4.373136, 1.922785], [1.052475, 1.238017, 2.537861], [3.218925, 6.900152, 2.881529], [1.032482, 3.852324, 3.370168], [3.147906, 2.357675, 3.571787], [1.129727, 6.3919, 4.276571], [3.154749, 4.695879, 4.609652], [1.859006, 6.074323, 14.547605], [4.118643, 4.336265, 14.23762], [1.871474, 1.234022, 13.545496], [4.016854, 6.892464, 13.34702], [1.935633, 3.849038, 12.849262], [4.032539, 2.355235, 12.504581], [1.914239, 6.373187, 11.897352], [4.046501, 4.866631, 11.637621], [1.894003, 1.814819, 11.014984], [4.033764, 0.266969, 10.7479], [1.912005, 4.352447, 10.143992], [4.032152, 2.822933, 9.846597], [1.909773, 6.90615, 9.238811], [4.050162, 5.357826, 8.973606], [1.899137, 2.305027, 8.353609], [4.029814, 0.80276, 8.093658], [1.91244, 4.819797, 7.479597], [4.00544, 3.327455, 7.138518], [1.931651, 0.277877, 6.645391], [4.073874, 5.93828, 6.445874], [1.836475, 2.817083, 5.746195], [4.073533, 1.12251, 5.409537], [7.047774, 2.469307, 15.392072], [9.07261, 0.756245, 15.733639], [7.064555, 4.814187, 16.42262], [9.159336, 3.296292, 16.61707], [6.992088, 0.272224, 17.131456], [9.14169, 5.938684, 17.48929], [7.017741, 2.79354, 18.080098], [9.138447, 1.289694, 18.344829], [7.034525, 5.389128, 18.968868], [9.157707, 3.841264, 19.227935], [7.018579, 0.77389, 19.840837], [7.449008, 6.40008, 0.178831], [5.31541, 3.32772, 0.771172], [7.434767, 1.780333, 1.045016], [5.326145, 5.878667, 1.665362], [7.455234, 4.37306, 1.922634], [5.313715, 1.23899, 2.541082], [7.483627, 6.900271, 2.882602], [5.2943, 3.849934, 3.37059], [7.411716, 2.358002, 3.57239], [5.389362, 6.391327, 4.273625], [7.416021, 4.696676, 4.60993], [6.140528, 6.05056, 14.581697], [8.360844, 4.352582, 14.242975], [6.129734, 1.238212, 13.548769], [8.272891, 6.901542, 13.340524], [6.198613, 3.846319, 12.846154], [8.295038, 2.355047, 12.507874], [6.17557, 6.373385, 11.894523], [8.306298, 4.869062, 11.633873], [6.154939, 1.81448, 11.014193], [8.296476, 0.268772, 10.746358], [6.1724, 4.351191, 10.143478], [8.29438, 2.823886, 9.846707], [6.170558, 6.9057, 9.241104], [8.312107, 5.358461, 8.973749], [6.160548, 2.304969, 8.354347], [8.291178, 0.803105, 8.094026], [6.173917, 4.819712, 7.479501], [8.267053, 3.327444, 7.139053], [6.193269, 0.277699, 6.645766], [8.334544, 5.93827, 6.446761], [6.098481, 2.817065, 5.746413], [8.334562, 1.122559, 5.410372]]}, "relaxed_by_dft_angstrom": {"symbols": ["Ru", "Ru", "Pt", "Ru", "Ru", "Ru", "Ru", "Ru", "Ru", "Ru", "Ru", "Ru", "Ru", "Ru", "Ru", "Ru", "Ru", "Ru", "Ru", "Ru", "Ru", "Ru", "Ru", "Ru", "Ru", "Ru", "Ru", "Ru", "Ru", "Ru", "Ru", "Ru", "Ru", "Ru", "Ru", "Ru", "Ru", "Ru", "Ru", "Ru", "Ru", "Ru", "Ru", "Ru", "Ru", "Ru", "Ru", "Ru", "Ru", "Ru", "Ru", "Ru", "Ru", "Ru", "Ru", "Ru", "Ru", "Ru", "Ru", "Ru", "Ru", "Ru", "Ru", "Ru", "Ru", "Ru", "Ru", "Ru", "Ru", "Ru", "Ru", "Ru", "Ru", "Ru", "Ru", "Ru", "Ru", "Ru", "Ru", "Ru", "Ru", "Ru", "Ru", "Ru", "Ru", "Ru", "Ru", "Ru"], "cell": [[8.5232, 0.0, 0.0], [0.0, 7.153318, 0.0], [1.70464, 0.0, 19.963102]], "positions": [[2.782223, 2.465574, 15.377157], [4.819364, 0.772962, 15.730778], [2.791748, 4.825129, 16.455787], [4.921484, 3.312168, 16.627947], [2.725503, 0.278354, 17.142346], [4.920826, 5.943373, 17.489187], [2.746661, 2.76602, 18.095982], [4.887214, 1.293445, 18.344863], [2.769729, 5.401294, 19.005306], [4.891714, 3.840939, 19.234212], [2.753992, 0.77767, 19.833248], [3.192337, 6.400182, 0.179272], [1.051673, 3.329042, 0.775483], [3.171123, 1.781164, 1.04645], [1.061062, 5.874663, 1.661447], [3.194222, 4.374986, 1.92274], [1.049549, 1.237494, 2.542548], [3.216778, 6.898995, 2.883729], [1.031936, 3.852613, 3.371738], [3.147319, 2.358495, 3.572209], [1.12869, 6.392092, 4.275857], [3.155813, 4.696655, 4.60784], [1.872473, 6.076185, 14.533945], [4.121959, 4.333689, 14.23526], [1.877739, 1.235213, 13.545163], [4.022262, 6.889006, 13.345801], [1.940393, 3.850881, 12.84661], [4.03949, 2.355057, 12.494369], [1.920153, 6.374264, 11.889616], [4.052167, 4.864617, 11.632842], [1.8958, 1.813862, 11.012404], [4.039247, 0.266183, 10.742715], [1.915074, 4.352593, 10.143719], [4.034356, 2.821285, 9.843463], [1.911534, 6.906072, 9.236855], [4.05422, 5.355575, 8.973167], [1.901751, 2.30239, 8.35262], [4.032287, 0.800714, 8.092708], [1.913791, 4.816888, 7.478239], [4.007489, 3.325524, 7.136318], [1.932426, 0.276069, 6.644674], [4.077928, 5.935953, 6.446952], [1.836644, 2.815966, 5.746439], [4.070786, 1.121024, 5.409866], [7.043205, 2.471902, 15.392295], [9.074493, 0.746659, 15.735019], [7.063001, 4.820524, 16.427783], [9.152836, 3.297606, 16.621914], [6.987799, 0.273159, 17.13067], [9.134068, 5.938426, 17.505578], [7.011825, 2.794354, 18.079562], [9.133712, 1.289701, 18.345304], [7.031979, 5.390532, 18.976216], [9.150523, 3.837479, 19.235073], [7.014552, 0.775873, 19.839529], [7.447322, 6.400434, 0.181141], [5.312515, 3.328369, 0.772041], [7.431632, 1.780558, 1.046873], [5.32327, 5.878242, 1.666369], [7.452918, 4.374886, 1.923213], [5.31121, 1.238719, 2.544048], [7.480625, 6.898985, 2.886187], [5.293741, 3.850358, 3.372162], [7.409872, 2.358107, 3.572459], [5.387354, 6.390273, 4.273113], [7.417737, 4.696397, 4.607665], [6.150946, 6.049728, 14.572437], [8.363814, 4.355094, 14.241343], [6.127788, 1.237983, 13.545143], [8.279192, 6.9044, 13.336603], [6.203738, 3.848889, 12.84911], [8.301349, 2.355754, 12.506018], [6.179108, 6.373395, 11.890231], [8.310498, 4.870012, 11.633327], [6.158397, 1.813457, 11.011337], [8.300294, 0.269549, 10.742837], [6.177159, 4.349483, 10.142131], [8.297137, 2.822239, 9.844289], [6.172694, 6.904707, 9.240249], [8.316117, 5.35802, 8.97348], [6.16359, 2.302665, 8.353574], [8.293182, 0.801476, 8.092938], [6.175802, 4.816904, 7.479254], [8.269046, 3.325512, 7.13847], [6.193357, 0.276196, 6.644675], [8.337675, 5.936233, 6.446751], [6.09852, 2.815683, 5.746403], [8.332388, 1.122116, 5.410966]]}}, {"cell": "Σ7(21-30) tilt boundary with one Pt", "site": "in place of one Ru, 0.1 Å from site 3, 11 neighbours at 2.46–3.21 Å and the next at 3.65", "energy_from_the_grain_eV": -0.142, "k_mesh": [4, 5, 2], "energy_eV": -525013.535690945, "stress_GPa": [[-2.3628, 0.043, -0.1282], [0.043, -1.7461, -0.2109], [-0.1282, -0.2109, -0.4666]], "total_site_moment_bohr_magnetons": 0.0, "start_made_by": "relaxation in the learned potential PET-OMat", "start_angstrom": {"symbols": ["Ru", "Ru", "Ru", "Ru", "Ru", "Ru", "Ru", "Ru", "Ru", "Ru", "Ru", "Ru", "Ru", "Ru", "Ru", "Ru", "Ru", "Ru", "Ru", "Ru", "Ru", "Ru", "Ru", "Ru", "Ru", "Ru", "Ru", "Ru", "Ru", "Ru", "Ru", "Ru", "Ru", "Ru", "Ru", "Ru", "Ru", "Ru", "Ru", "Ru", "Ru", "Ru", "Ru", "Ru", "Ru", "Ru", "Ru", "Ru", "Ru", "Ru", "Ru", "Ru", "Ru", "Ru", "Ru", "Ru", "Ru", "Ru", "Ru", "Ru", "Ru", "Ru", "Ru", "Ru", "Ru", "Pt", "Ru", "Ru", "Ru", "Ru", "Ru", "Ru", "Ru", "Ru", "Ru", "Ru", "Ru", "Ru", "Ru", "Ru", "Ru", "Ru", "Ru", "Ru", "Ru", "Ru", "Ru", "Ru"], "cell": [[8.5232, 0.0, 0.0], [0.0, 7.153318, 0.0], [1.70464, 0.0, 19.963102]], "positions": [[2.795711, 2.471096, 15.388326], [4.818399, 0.777459, 15.726783], [2.795533, 4.806747, 16.426471], [4.915598, 3.315111, 16.626529], [2.726125, 0.26468, 17.118245], [4.894944, 5.926072, 17.459176], [2.749765, 2.789323, 18.072951], [4.881037, 1.286874, 18.334135], [2.771784, 5.386726, 18.954712], [4.891312, 3.83854, 19.219608], [2.754804, 0.76488, 19.8256], [3.187801, 6.390953, 0.163981], [1.055744, 3.318851, 0.761698], [3.170615, 1.77409, 1.029613], [1.06123, 5.873157, 1.654371], [3.188913, 4.367792, 1.911724], [1.055646, 1.236196, 2.525411], [3.212846, 6.89922, 2.872919], [1.05987, 3.836438, 3.359016], [3.149868, 2.348448, 3.572991], [1.131606, 6.397021, 4.273742], [3.162652, 4.695434, 4.606337], [1.875111, 6.052581, 14.591396], [4.110076, 4.357363, 14.254869], [1.870234, 1.236988, 13.552449], [4.014774, 6.896993, 13.354017], [1.940959, 3.847176, 12.863449], [4.034767, 2.356419, 12.520502], [1.916874, 6.373686, 11.906804], [4.048738, 4.869462, 11.646859], [1.895548, 1.818006, 11.025596], [4.038023, 0.270283, 10.759608], [1.915561, 4.352422, 10.156357], [4.035826, 2.824956, 9.85798], [1.914109, 6.908038, 9.254745], [4.05163, 5.360925, 8.987325], [1.904962, 2.305454, 8.366529], [4.031578, 0.804337, 8.107755], [1.918966, 4.819279, 7.496379], [4.012125, 3.330582, 7.150254], [1.935731, 0.281649, 6.655136], [4.074669, 5.937861, 6.455419], [1.844618, 2.81894, 5.756353], [4.066348, 1.128278, 5.424036], [7.056086, 2.471359, 15.387776], [9.079866, 0.77707, 15.727153], [7.058125, 4.806726, 16.426312], [9.177374, 3.31472, 16.623236], [6.987974, 0.264512, 17.117395], [9.156769, 5.925298, 17.459455], [7.01364, 2.789177, 18.072457], [9.142891, 1.286865, 18.336698], [7.030952, 5.386462, 18.953583], [9.154349, 3.839683, 19.224469], [7.012238, 0.764733, 19.824504], [7.449985, 6.392293, 0.160428], [5.306753, 3.319071, 0.756527], [7.43319, 1.771765, 1.030651], [5.319166, 5.869152, 1.652754], [7.453219, 4.352661, 1.883218], [5.303315, 1.235426, 2.517499], [7.472069, 6.928018, 2.852004], [5.270409, 3.832801, 3.347015], [7.401336, 2.33503, 3.56405], [5.358437, 6.412985, 4.269154], [7.407602, 4.743653, 4.570796], [6.13669, 6.052553, 14.591117], [8.371202, 4.35786, 14.254875], [6.131432, 1.236644, 13.551635], [8.276153, 6.896994, 13.353331], [6.202698, 3.846842, 12.863105], [8.29602, 2.356571, 12.522206], [6.178433, 6.373538, 11.9059], [8.309492, 4.869831, 11.647147], [6.15913, 1.81901, 11.023873], [8.298475, 0.27127, 10.758779], [6.175517, 4.353731, 10.152289], [8.297852, 2.827165, 9.854692], [6.173904, 6.906782, 9.250364], [8.317804, 5.361581, 8.988994], [6.162733, 2.305023, 8.364923], [8.294089, 0.802024, 8.101819], [6.177379, 4.820136, 7.503334], [8.274521, 3.33073, 7.164779], [6.189365, 0.287175, 6.6531], [8.355395, 5.95812, 6.479305], [6.10255, 2.800495, 5.740782], [8.33929, 1.133035, 5.424003]]}, "relaxed_by_dft_angstrom": {"symbols": ["Ru", "Ru", "Ru", "Ru", "Ru", "Ru", "Ru", "Ru", "Ru", "Ru", "Ru", "Ru", "Ru", "Ru", "Ru", "Ru", "Ru", "Ru", "Ru", "Ru", "Ru", "Ru", "Ru", "Ru", "Ru", "Ru", "Ru", "Ru", "Ru", "Ru", "Ru", "Ru", "Ru", "Ru", "Ru", "Ru", "Ru", "Ru", "Ru", "Ru", "Ru", "Ru", "Ru", "Ru", "Ru", "Ru", "Ru", "Ru", "Ru", "Ru", "Ru", "Ru", "Ru", "Ru", "Ru", "Ru", "Ru", "Ru", "Ru", "Ru", "Ru", "Ru", "Ru", "Ru", "Ru", "Pt", "Ru", "Ru", "Ru", "Ru", "Ru", "Ru", "Ru", "Ru", "Ru", "Ru", "Ru", "Ru", "Ru", "Ru", "Ru", "Ru", "Ru", "Ru", "Ru", "Ru", "Ru", "Ru"], "cell": [[8.5232, 0.0, 0.0], [0.0, 7.153318, 0.0], [1.70464, 0.0, 19.963102]], "positions": [[2.795254, 2.470187, 15.38948], [4.819847, 0.776744, 15.727956], [2.798737, 4.806625, 16.42679], [4.916758, 3.313247, 16.624862], [2.730072, 0.264074, 17.118929], [4.898576, 5.925773, 17.457052], [2.753669, 2.787418, 18.074079], [4.886222, 1.285861, 18.333742], [2.778659, 5.385235, 18.953421], [4.896555, 3.83576, 19.219639], [2.759381, 0.762025, 19.826415], [3.195518, 6.386801, 0.163042], [1.060313, 3.317652, 0.756314], [3.176687, 1.772685, 1.026181], [1.070538, 5.86947, 1.652857], [3.193241, 4.363735, 1.90413], [1.063631, 1.227292, 2.524605], [3.219603, 6.895027, 2.870648], [1.068973, 3.830106, 3.353629], [3.156244, 2.341422, 3.570806], [1.136601, 6.388959, 4.279124], [3.172726, 4.692071, 4.601125], [1.875577, 6.05222, 14.590355], [4.108718, 4.358659, 14.253529], [1.866307, 1.239018, 13.552553], [4.013075, 6.89748, 13.355407], [1.937607, 3.851041, 12.863997], [4.030283, 2.359938, 12.51968], [1.912691, 6.376642, 11.906615], [4.043724, 4.873716, 11.646616], [1.888195, 1.821474, 11.026207], [4.032832, 0.273259, 10.761143], [1.909064, 4.355937, 10.1562], [4.029679, 2.826487, 9.857983], [1.906705, 6.909774, 9.258585], [4.044769, 5.364596, 8.988697], [1.894451, 2.313392, 8.364988], [4.023994, 0.808625, 8.111772], [1.910552, 4.81927, 7.496129], [4.004656, 3.332755, 7.154318], [1.928984, 0.281135, 6.662284], [4.06706, 5.937634, 6.458343], [1.847984, 2.816234, 5.75697], [4.05512, 1.124588, 5.431555], [7.05757, 2.469239, 15.387908], [9.082124, 0.775953, 15.729144], [7.06138, 4.805805, 16.426079], [9.17881, 3.31298, 16.622243], [6.991104, 0.263903, 17.116799], [9.160022, 5.925016, 17.458281], [7.017105, 2.786778, 18.073302], [9.148254, 1.28554, 18.337372], [7.037699, 5.384346, 18.952368], [9.15757, 3.839242, 19.223891], [7.018689, 0.762277, 19.822459], [7.456828, 6.388448, 0.15891], [5.312963, 3.316358, 0.756495], [7.439364, 1.76991, 1.031039], [5.328985, 5.863812, 1.653334], [7.460819, 4.347868, 1.885626], [5.313417, 1.228455, 2.507841], [7.476809, 6.915526, 2.856805], [5.281386, 3.831637, 3.353958], [7.405419, 2.336311, 3.562111], [5.364268, 6.416491, 4.267309], [7.435984, 4.728444, 4.570429], [6.137221, 6.053052, 14.590545], [8.369693, 4.360613, 14.253895], [6.125259, 1.23967, 13.551203], [8.274774, 6.900205, 13.354543], [6.199775, 3.849835, 12.864065], [8.292509, 2.360345, 12.52291], [6.175155, 6.37722, 11.906793], [8.303591, 4.874278, 11.647527], [6.153392, 1.824028, 11.025744], [8.2934, 0.273856, 10.758784], [6.170612, 4.358061, 10.151129], [8.292988, 2.83412, 9.854423], [6.165442, 6.908455, 9.253172], [8.311938, 5.365726, 8.989958], [6.157232, 2.307771, 8.365462], [8.285866, 0.81284, 8.102854], [6.167093, 4.824194, 7.513186], [8.261905, 3.332807, 7.141714], [6.180978, 0.290606, 6.658202], [8.344682, 5.971223, 6.486538], [6.084527, 2.810373, 5.743026], [8.334465, 1.127694, 5.417514]]}}, {"cell": "clean (11-22) twin boundary", "k_mesh": [5, 5, 2], "energy_eV": -471251.61963105586, "stress_GPa": [[1.8758, 0.0, -0.0], [0.0, 1.0378, 0.0626], [-0.0, 0.0626, -0.0302]], "total_site_moment_bohr_magnetons": 0.0, "start_made_by": "relaxation in the learned potential PET-OMat", "start_angstrom": {"symbols": ["Ru", "Ru", "Ru", "Ru", "Ru", "Ru", "Ru", "Ru", "Ru", "Ru", "Ru", "Ru", "Ru", "Ru", "Ru", "Ru", "Ru", "Ru", "Ru", "Ru", "Ru", "Ru", "Ru", "Ru", "Ru", "Ru", "Ru", "Ru", "Ru", "Ru", "Ru", "Ru", "Ru", "Ru", "Ru", "Ru", "Ru", "Ru", "Ru", "Ru", "Ru", "Ru", "Ru", "Ru", "Ru", "Ru", "Ru", "Ru", "Ru", "Ru", "Ru", "Ru", "Ru", "Ru", "Ru", "Ru", "Ru", "Ru", "Ru", "Ru", "Ru", "Ru", "Ru", "Ru", "Ru", "Ru", "Ru", "Ru", "Ru", "Ru", "Ru", "Ru", "Ru", "Ru", "Ru", "Ru", "Ru", "Ru", "Ru", "Ru"], "cell": [[4.682946, 5.046903, -0.0], [-4.682946, 5.046903, -0.0], [0.0, -1.429956, 23.09771]], "positions": [[1.936356, 5.600171, 18.012226], [-1.932537, 3.076719, 18.012226], [-0.398132, -0.16113, 19.093845], [0.40195, 2.362321, 19.093845], [1.94678, 4.169196, 20.263036], [-1.942961, 1.645745, 20.263036], [-0.384989, 3.447389, 21.38852], [0.388808, 0.923937, 21.38852], [-2.73082, 2.715819, 22.542495], [2.734638, 5.239271, 22.542495], [-0.389347, 8.474634, 0.574299], [0.393165, 5.951182, 0.574299], [1.956483, 2.696162, 1.728274], [-1.952665, 5.219613, 1.728274], [-0.394693, 7.021257, 2.853759], [-4.284434, 4.497806, 2.853759], [-2.739604, 6.30468, 4.02295], [2.743423, 3.781229, 4.02295], [-0.405117, 5.590282, 5.104569], [0.408935, 8.113734, 5.104569], [-0.401537, 6.307587, 16.762403], [0.405355, 3.784136, 16.762403], [1.936608, 5.595296, 15.511534], [2.750156, 3.071845, 15.511534], [-0.398147, 4.881123, 14.43096], [0.401965, 2.357672, 14.43096], [1.9464, 4.161735, 13.259635], [-1.942581, 1.638284, 13.259635], [-0.386938, 3.440941, 12.138965], [0.390757, 5.964393, 12.138965], [1.954535, 2.702609, 10.977829], [2.73223, 5.22606, 10.977829], [-0.395073, 1.981815, 9.85716], [0.398891, 4.505266, 9.85716], [1.943326, 6.30933, 8.685835], [2.743438, 3.785878, 8.685835], [-0.404865, 5.595157, 7.605261], [0.408683, 3.071705, 7.605261], [1.939936, 4.882866, 6.354392], [-1.936118, 7.406317, 6.354392], [-2.74659, 5.600171, 18.012226], [2.750408, 3.076719, 18.012226], [-0.398132, 4.885773, 19.093845], [0.40195, 7.409224, 19.093845], [-2.736166, 4.169196, 20.263036], [-1.942961, 6.692647, 20.263036], [4.297956, 3.447389, 21.38852], [0.388808, 5.97084, 21.38852], [1.952126, 2.715819, 22.542495], [-1.948308, 5.239271, 22.542495], [-0.389347, 3.427731, 0.574299], [0.393165, 0.904279, 0.574299], [1.956483, 7.743064, 1.728274], [2.730281, 5.219613, 1.728274], [-0.394693, 1.974354, 2.853759], [0.398511, 4.497806, 2.853759], [1.943341, 6.30468, 4.02295], [-1.939523, 3.781229, 4.02295], [-0.405117, 0.54338, 5.104569], [0.408935, 3.066831, 5.104569], [-0.401537, 1.260684, 16.762403], [-4.277591, 3.784136, 16.762403], [-2.746338, 5.595296, 15.511534], [-1.93279, 3.071845, 15.511534], [-0.398147, -0.16578, 14.43096], [0.401965, 7.404574, 14.43096], [-2.736546, 4.161735, 13.259635], [-1.942581, 6.685187, 13.259635], [-0.386938, 8.487844, 12.138965], [0.390757, 0.91749, 12.138965], [-2.728411, 2.702609, 10.977829], [-1.950716, 5.22606, 10.977829], [-0.395073, 7.028718, 9.85716], [-4.284054, 4.505266, 9.85716], [-2.73962, 6.30933, 8.685835], [-1.939508, 3.785878, 8.685835], [-0.404865, 0.548254, 7.605261], [0.408683, 8.118608, 7.605261], [-2.743009, 4.882866, 6.354392], [-1.936118, 2.359414, 6.354392]]}, "relaxed_by_dft_angstrom": {"symbols": ["Ru", "Ru", "Ru", "Ru", "Ru", "Ru", "Ru", "Ru", "Ru", "Ru", "Ru", "Ru", "Ru", "Ru", "Ru", "Ru", "Ru", "Ru", "Ru", "Ru", "Ru", "Ru", "Ru", "Ru", "Ru", "Ru", "Ru", "Ru", "Ru", "Ru", "Ru", "Ru", "Ru", "Ru", "Ru", "Ru", "Ru", "Ru", "Ru", "Ru", "Ru", "Ru", "Ru", "Ru", "Ru", "Ru", "Ru", "Ru", "Ru", "Ru", "Ru", "Ru", "Ru", "Ru", "Ru", "Ru", "Ru", "Ru", "Ru", "Ru", "Ru", "Ru", "Ru", "Ru", "Ru", "Ru", "Ru", "Ru", "Ru", "Ru", "Ru", "Ru", "Ru", "Ru", "Ru", "Ru", "Ru", "Ru", "Ru", "Ru"], "cell": [[4.682946, 5.046903, 0.0], [-4.682946, 5.046903, 0.0], [0.0, -1.429956, 23.09771]], "positions": [[1.939258, 5.599033, 18.01309], [-1.93544, 3.075581, 18.01309], [-0.406529, -0.155664, 19.085657], [0.410347, 2.367787, 19.085657], [1.948109, 4.169616, 20.267463], [-1.94429, 1.646165, 20.267463], [-0.388038, 3.449269, 21.385978], [0.391856, 0.925818, 21.385978], [-2.73107, 2.711311, 22.546359], [2.734889, 5.234763, 22.546359], [-0.389597, 8.479142, 0.570435], [0.393416, 5.95569, 0.570435], [1.953435, 2.694281, 1.730817], [-1.949617, 5.217732, 1.730817], [-0.393364, 7.020837, 2.849332], [-4.285763, 4.497385, 2.849332], [-2.748002, 6.299214, 4.031138], [2.75182, 3.775763, 4.031138], [-0.402215, 5.59142, 5.103704], [0.406033, 8.114872, 5.103704], [-0.407131, 6.328487, 16.761617], [0.41095, 3.805036, 16.761617], [1.941139, 5.592477, 15.512982], [2.745625, 3.069026, 15.512982], [-0.407214, 4.881771, 14.439165], [0.411032, 2.35832, 14.439165], [1.949992, 4.158378, 13.253565], [-1.946174, 1.634926, 13.253565], [-0.389799, 3.446224, 12.144681], [0.393618, 5.969675, 12.144681], [1.951674, 2.697327, 10.972114], [2.735091, 5.220778, 10.972114], [-0.391481, 1.985172, 9.86323], [0.395299, 4.508624, 9.86323], [1.934259, 6.308682, 8.67763], [2.752505, 3.78523, 8.67763], [-0.400334, 5.597976, 7.603812], [0.404152, 3.074524, 7.603812], [1.934342, 4.861966, 6.355178], [-1.930523, 7.385417, 6.355178], [-2.743688, 5.599033, 18.01309], [2.747506, 3.075581, 18.01309], [-0.406529, 4.891239, 19.085657], [0.410347, 7.41469, 19.085657], [-2.734837, 4.169616, 20.267463], [-1.94429, 6.693068, 20.267463], [4.294908, 3.449269, 21.385978], [0.391856, 5.972721, 21.385978], [1.951876, 2.711311, 22.546359], [-1.948057, 5.234763, 22.546359], [-0.389597, 3.432239, 0.570435], [0.393416, 0.908787, 0.570435], [1.953435, 7.741184, 1.730817], [2.733329, 5.217732, 1.730817], [-0.393364, 1.973934, 2.849332], [0.397183, 4.497385, 2.849332], [1.934944, 6.299214, 4.031138], [-1.931126, 3.775763, 4.031138], [-0.402215, 0.544517, 5.103704], [0.406033, 3.067969, 5.103704], [-0.407131, 1.281584, 16.761617], [-4.271996, 3.805036, 16.761617], [-2.741807, 5.592477, 15.512982], [-1.937321, 3.069026, 15.512982], [-0.407214, -0.165132, 14.439165], [0.411032, 7.405223, 14.439165], [-2.732954, 4.158378, 13.253565], [-1.946174, 6.681829, 13.253565], [-0.389799, 8.493127, 12.144681], [0.393618, 0.922772, 12.144681], [-2.731272, 2.697327, 10.972114], [-1.947855, 5.220778, 10.972114], [-0.391481, 7.032075, 9.86323], [-4.287647, 4.508624, 9.86323], [-2.748687, 6.308682, 8.67763], [-1.930441, 3.78523, 8.67763], [-0.400334, 0.551073, 7.603812], [0.404152, 8.121427, 7.603812], [-2.748604, 4.861966, 6.355178], [-1.930523, 2.338514, 6.355178]]}}, {"cell": "(11-22) twin boundary with one Pt", "site": "in place of one Ru, 0.0 Å from site 3, with like sites only 2.65 Å apart, 12 neighbours at 2.65–2.77 Å and the next at 3.78", "energy_from_the_grain_eV": -0.233, "k_mesh": [5, 5, 2], "energy_eV": -477897.8981674387, "stress_GPa": [[1.4487, -0.0368, 0.0038], [-0.0368, 0.6434, 0.0728], [0.0038, 0.0728, -0.5624]], "total_site_moment_bohr_magnetons": 0.0, "start_made_by": "relaxation in the learned potential PET-OMat", "start_angstrom": {"symbols": ["Ru", "Ru", "Ru", "Ru", "Ru", "Ru", "Ru", "Ru", "Ru", "Ru", "Ru", "Ru", "Ru", "Ru", "Ru", "Ru", "Ru", "Ru", "Ru", "Ru", "Ru", "Ru", "Ru", "Ru", "Ru", "Ru", "Ru", "Ru", "Ru", "Ru", "Ru", "Ru", "Ru", "Ru", "Ru", "Ru", "Ru", "Ru", "Ru", "Ru", "Ru", "Ru", "Ru", "Ru", "Ru", "Ru", "Ru", "Ru", "Ru", "Ru", "Ru", "Ru", "Ru", "Ru", "Ru", "Ru", "Ru", "Ru", "Ru", "Ru", "Ru", "Pt", "Ru", "Ru", "Ru", "Ru", "Ru", "Ru", "Ru", "Ru", "Ru", "Ru", "Ru", "Ru", "Ru", "Ru", "Ru", "Ru", "Ru", "Ru"], "cell": [[4.682946, 5.046903, 0.0], [-4.682946, 5.046903, 0.0], [0.0, -1.429956, 23.09771]], "positions": [[1.944387, 5.599007, 18.022001], [-1.911021, 3.075738, 18.030471], [-0.406897, -0.138273, 19.111373], [0.414553, 2.375486, 19.08752], [1.950136, 4.171195, 20.277096], [-1.942648, 1.646131, 20.279431], [-0.383621, 3.453237, 21.395333], [0.395354, 0.928959, 21.395527], [-2.72678, 2.7157, 22.556145], [2.735804, 5.237303, 22.556005], [-0.385467, 8.481219, 0.577671], [0.397636, 5.956676, 0.5808], [1.957009, 2.696622, 1.737999], [-1.9466, 5.220428, 1.738704], [-0.390524, 7.023217, 2.856031], [-4.28259, 4.499403, 2.855605], [-2.744999, 6.301577, 4.036914], [2.754876, 3.778139, 4.037074], [-0.398087, 5.593502, 5.108277], [0.408589, 8.116856, 5.108897], [-0.403729, 6.303111, 16.765864], [0.41296, 3.805989, 16.765855], [1.947362, 5.592168, 15.514312], [2.729034, 3.05882, 15.511125], [-0.398233, 4.88497, 14.436849], [0.414451, 2.365125, 14.447122], [1.951821, 4.159546, 13.253693], [-1.944494, 1.634164, 13.251313], [-0.385137, 3.449906, 12.145141], [0.397401, 5.976211, 12.15079], [1.954819, 2.698261, 10.973697], [2.736075, 5.22298, 10.972698], [-0.388372, 1.987412, 9.864853], [0.399374, 4.50847, 9.863144], [1.937161, 6.309944, 8.679714], [2.756125, 3.786547, 8.680113], [-0.396809, 5.600333, 7.607437], [0.407405, 3.076504, 7.607169], [1.938092, 4.863761, 6.358767], [-1.927467, 7.386202, 6.359208], [-2.734244, 5.611898, 18.028152], [2.731274, 3.065785, 18.024309], [-0.39766, 4.895437, 19.09779], [0.414589, 7.406308, 19.112544], [-2.729322, 4.169785, 20.276455], [-1.937954, 6.692971, 20.277663], [4.297375, 3.45501, 21.397831], [0.395881, 5.979805, 21.390087], [1.95498, 2.712292, 22.554411], [-1.94469, 5.237805, 22.553592], [-0.386757, 3.43473, 0.578441], [0.396813, 0.911701, 0.578226], [1.956276, 7.74324, 1.738626], [2.736627, 5.219749, 1.73794], [-0.390201, 1.97595, 2.855967], [0.400177, 4.499436, 2.855065], [1.938183, 6.301505, 4.036893], [-1.928129, 3.778254, 4.037159], [-0.398142, 0.546593, 5.108442], [0.408738, 3.070031, 5.108915], [-0.40035, 1.30237, 16.766494], [-4.271609, 3.779539, 16.766761], [-2.732369, 5.60579, 15.508018], [-1.913428, 3.069018, 15.506238], [-0.407634, -0.148837, 14.423107], [0.41528, 7.395416, 14.421456], [-2.727455, 4.15846, 13.254461], [-1.939864, 6.680843, 13.252915], [-0.387148, 8.498984, 12.142222], [0.39726, 0.925355, 12.145234], [-2.727094, 2.701722, 10.972055], [-1.944321, 5.223197, 10.97497], [-0.387101, 7.033887, 9.86559], [-4.284528, 4.510398, 9.865437], [-2.745076, 6.310217, 8.680598], [-1.926903, 3.787197, 8.679324], [-0.39663, 0.553112, 7.607658], [0.407582, 8.123364, 7.606809], [-2.745091, 4.863784, 6.358895], [-1.927388, 2.339494, 6.359075]]}, "relaxed_by_dft_angstrom": {"symbols": ["Ru", "Ru", "Ru", "Ru", "Ru", "Ru", "Ru", "Ru", "Ru", "Ru", "Ru", "Ru", "Ru", "Ru", "Ru", "Ru", "Ru", "Ru", "Ru", "Ru", "Ru", "Ru", "Ru", "Ru", "Ru", "Ru", "Ru", "Ru", "Ru", "Ru", "Ru", "Ru", "Ru", "Ru", "Ru", "Ru", "Ru", "Ru", "Ru", "Ru", "Ru", "Ru", "Ru", "Ru", "Ru", "Ru", "Ru", "Ru", "Ru", "Ru", "Ru", "Ru", "Ru", "Ru", "Ru", "Ru", "Ru", "Ru", "Ru", "Ru", "Ru", "Pt", "Ru", "Ru", "Ru", "Ru", "Ru", "Ru", "Ru", "Ru", "Ru", "Ru", "Ru", "Ru", "Ru", "Ru", "Ru", "Ru", "Ru", "Ru"], "cell": [[4.682946, 5.046903, 0.0], [-4.682946, 5.046903, 0.0], [0.0, -1.429956, 23.09771]], "positions": [[1.94221, 5.598641, 18.020818], [-1.908906, 3.071772, 18.029965], [-0.409334, -0.135739, 19.113747], [0.412713, 2.37446, 19.0864], [1.95034, 4.169084, 20.278527], [-1.946513, 1.64733, 20.282644], [-0.383517, 3.453178, 21.395671], [0.395617, 0.927986, 21.398937], [-2.727194, 2.715553, 22.557387], [2.738071, 5.237655, 22.556052], [-0.385613, 8.482216, 0.579869], [0.39693, 5.95763, 0.584711], [1.956582, 2.697296, 1.738485], [-1.946616, 5.219695, 1.739353], [-0.390049, 7.023364, 2.856211], [-4.283011, 4.499588, 2.856983], [-2.745049, 6.300855, 4.036733], [2.754814, 3.777442, 4.036985], [-0.398577, 5.593069, 5.109422], [0.409217, 8.116152, 5.10899], [-0.408939, 6.301669, 16.766147], [0.411212, 3.800792, 16.766428], [1.944637, 5.592504, 15.514633], [2.734791, 3.060783, 15.511003], [-0.400157, 4.884501, 14.435601], [0.41428, 2.365211, 14.44891], [1.951625, 4.157731, 13.252073], [-1.947581, 1.635568, 13.248195], [-0.384888, 3.449697, 12.1445], [0.396533, 5.977121, 12.151059], [1.953893, 2.697711, 10.972399], [2.737493, 5.223757, 10.972141], [-0.388567, 1.987166, 9.863612], [0.399286, 4.510234, 9.859243], [1.936895, 6.309143, 8.680025], [2.756372, 3.786746, 8.681071], [-0.397796, 5.599382, 7.606263], [0.406787, 3.076121, 7.606885], [1.939275, 4.864667, 6.359003], [-1.928561, 7.387991, 6.359007], [-2.732914, 5.612005, 18.030641], [2.736682, 3.067288, 18.024595], [-0.398916, 4.894422, 19.098812], [0.41194, 7.406518, 19.113031], [-2.728961, 4.172058, 20.277372], [-1.933931, 6.694038, 20.281891], [4.298582, 3.455838, 21.397611], [0.394687, 5.980313, 21.388405], [1.953295, 2.712281, 22.556348], [-1.945077, 5.239175, 22.555171], [-0.386838, 3.434676, 0.57993], [0.396778, 0.909986, 0.576966], [1.956768, 7.74198, 1.73872], [2.737367, 5.220194, 1.738266], [-0.388686, 1.977124, 2.856591], [0.399602, 4.50102, 2.855577], [1.938809, 6.301823, 4.036828], [-1.927588, 3.778382, 4.036918], [-0.399702, 0.546606, 5.108538], [0.409848, 3.070247, 5.108996], [-0.398362, 1.294169, 16.76686], [-4.26897, 3.776283, 16.767256], [-2.730309, 5.604886, 15.504888], [-1.910832, 3.065178, 15.505038], [-0.410057, -0.145364, 14.420822], [0.413543, 7.397466, 14.421411], [-2.72716, 4.16101, 13.252894], [-1.935344, 6.683584, 13.248943], [-0.386162, 8.49892, 12.142308], [0.397442, 0.924322, 12.140474], [-2.726945, 2.702027, 10.970993], [-1.944649, 5.225599, 10.973275], [-0.387243, 7.035887, 9.863779], [-4.284631, 4.510355, 9.866655], [-2.745455, 6.310761, 8.680342], [-1.927022, 3.786419, 8.679541], [-0.396679, 0.552086, 7.605912], [0.40781, 8.12283, 7.606331], [-2.744308, 4.864729, 6.359217], [-1.928221, 2.341299, 6.35933]]}}, {"cell": "(11-22) twin boundary with one Pt", "site": "in place of one Ru, 0.0 Å from site 1, with like sites only 2.50 Å apart, 11 neighbours at 2.56–2.77 Å and the next at 3.65", "energy_from_the_grain_eV": -0.115, "k_mesh": [5, 5, 2], "energy_eV": -477897.7786651057, "stress_GPa": [[1.4791, -0.0688, -0.0438], [-0.0688, 0.6199, 0.162], [-0.0438, 0.162, -0.7301]], "total_site_moment_bohr_magnetons": 0.0, "start_made_by": "relaxation in the learned potential PET-OMat", "start_angstrom": {"symbols": ["Ru", "Ru", "Ru", "Ru", "Ru", "Ru", "Ru", "Ru", "Ru", "Ru", "Ru", "Ru", "Ru", "Ru", "Ru", "Ru", "Ru", "Ru", "Ru", "Ru", "Ru", "Ru", "Ru", "Ru", "Ru", "Ru", "Ru", "Ru", "Ru", "Ru", "Ru", "Ru", "Ru", "Ru", "Ru", "Ru", "Ru", "Ru", "Ru", "Ru", "Ru", "Ru", "Ru", "Ru", "Ru", "Ru", "Ru", "Ru", "Ru", "Ru", "Ru", "Ru", "Ru", "Ru", "Ru", "Ru", "Ru", "Ru", "Ru", "Ru", "Ru", "Ru", "Ru", "Ru", "Ru", "Ru", "Ru", "Ru", "Ru", "Ru", "Ru", "Ru", "Ru", "Ru", "Ru", "Ru", "Pt", "Ru", "Ru", "Ru"], "cell": [[4.682946, 5.046903, 0.0], [-4.682946, 5.046903, 0.0], [0.0, -1.429956, 23.09771]], "positions": [[1.942678, 5.601082, 18.019588], [-1.930977, 3.077856, 18.018886], [-0.40297, -0.152907, 19.090983], [0.41404, 2.369889, 19.090027], [1.951361, 4.172192, 20.271327], [-1.941019, 1.64906, 20.271116], [-0.38509, 3.452522, 21.388735], [0.394746, 0.928758, 21.388531], [-2.728469, 2.714367, 22.548398], [2.737778, 5.238076, 22.548014], [-0.387251, 8.482281, 0.571253], [0.396203, 5.959522, 0.571731], [1.955489, 2.69792, 1.730531], [-1.947459, 5.22093, 1.730429], [-0.390979, 7.023779, 2.850421], [-4.283135, 4.499308, 2.846155], [-2.745689, 6.304029, 4.028606], [2.749955, 3.776366, 4.027448], [-0.400066, 5.593879, 5.104719], [0.411076, 8.11419, 5.104249], [-0.402648, 6.329678, 16.76803], [0.415461, 3.805361, 16.768602], [1.946388, 5.59199, 15.521353], [2.749813, 3.069695, 15.520636], [-0.402981, 4.883698, 14.450528], [0.415054, 2.358952, 14.447738], [1.955, 4.158109, 13.26188], [-1.942064, 1.632315, 13.264409], [-0.382753, 3.442003, 12.149301], [0.39792, 5.967789, 12.155061], [1.952648, 2.697856, 10.983136], [2.740059, 5.221589, 10.981811], [-0.388214, 2.003243, 9.900249], [0.400168, 4.509929, 9.871912], [1.920592, 6.31543, 8.691671], [2.743649, 3.758647, 8.695659], [-0.391646, 5.599218, 7.61157], [0.409201, 3.091128, 7.603502], [1.927595, 4.866172, 6.341698], [-1.924877, 7.388121, 6.362259], [-2.740411, 5.601027, 18.019394], [2.752144, 3.07786, 18.018574], [-0.40288, 4.893877, 19.091459], [0.413864, 7.416633, 19.089793], [-2.731888, 4.172137, 20.27127], [-1.940922, 6.695639, 20.271232], [4.297426, 3.452176, 21.388677], [0.394837, 5.975991, 21.389126], [1.954177, 2.714281, 22.547834], [-1.945653, 5.23765, 22.547583], [-0.387837, 3.437186, 0.569188], [0.395208, 0.912417, 0.57106], [1.957394, 7.745806, 1.731197], [2.734127, 5.219601, 1.729294], [-0.389631, 1.974074, 2.851703], [0.397738, 4.499503, 2.847706], [1.937332, 6.29983, 4.028344], [-1.929457, 3.779522, 4.030517], [-0.397781, 0.54502, 5.064945], [0.407351, 3.07597, 5.103807], [-0.402793, 1.282512, 16.769151], [-4.267613, 3.805735, 16.768518], [-2.736793, 5.593167, 15.520597], [-1.931965, 3.069593, 15.520698], [-0.402202, -0.164949, 14.447624], [0.416151, 7.404861, 14.448276], [-2.725782, 4.157797, 13.264208], [-1.940423, 6.682282, 13.262108], [-0.384191, 8.493876, 12.155213], [0.399917, 0.918517, 12.16069], [-2.723451, 2.698429, 10.984662], [-1.941844, 5.219229, 10.986225], [-0.38817, 7.025765, 9.868806], [-4.279401, 4.495253, 9.890326], [-2.721726, 6.318681, 8.700751], [-1.926869, 3.787899, 8.687386], [-0.385991, 0.565534, 7.615002], [0.409136, 8.108524, 7.613382], [-2.734057, 4.868335, 6.343169], [-1.93876, 2.352876, 6.341917]]}, "relaxed_by_dft_angstrom": {"symbols": ["Ru", "Ru", "Ru", "Ru", "Ru", "Ru", "Ru", "Ru", "Ru", "Ru", "Ru", "Ru", "Ru", "Ru", "Ru", "Ru", "Ru", "Ru", "Ru", "Ru", "Ru", "Ru", "Ru", "Ru", "Ru", "Ru", "Ru", "Ru", "Ru", "Ru", "Ru", "Ru", "Ru", "Ru", "Ru", "Ru", "Ru", "Ru", "Ru", "Ru", "Ru", "Ru", "Ru", "Ru", "Ru", "Ru", "Ru", "Ru", "Ru", "Ru", "Ru", "Ru", "Ru", "Ru", "Ru", "Ru", "Ru", "Ru", "Ru", "Ru", "Ru", "Ru", "Ru", "Ru", "Ru", "Ru", "Ru", "Ru", "Ru", "Ru", "Ru", "Ru", "Ru", "Ru", "Ru", "Ru", "Pt", "Ru", "Ru", "Ru"], "cell": [[4.682946, 5.046903, 0.0], [-4.682946, 5.046903, 0.0], [0.0, -1.429956, 23.09771]], "positions": [[1.943486, 5.601553, 18.018489], [-1.931427, 3.07853, 18.019367], [-0.403389, -0.153214, 19.089924], [0.413982, 2.370492, 19.090767], [1.952324, 4.171654, 20.270236], [-1.941984, 1.648808, 20.27027], [-0.384879, 3.452755, 21.38793], [0.395396, 0.929179, 21.387406], [-2.728787, 2.714793, 22.547203], [2.737824, 5.23855, 22.547039], [-0.385936, 8.482397, 0.569241], [0.396269, 5.959637, 0.570491], [1.955313, 2.698621, 1.728969], [-1.946759, 5.221822, 1.728461], [-0.392758, 7.025056, 2.848808], [-4.283677, 4.498047, 2.843264], [-2.746003, 6.307209, 4.02964], [2.752505, 3.776619, 4.023865], [-0.401303, 5.59554, 5.106661], [0.411469, 8.117056, 5.101747], [-0.402477, 6.328329, 16.768238], [0.414753, 3.805952, 16.769952], [1.946122, 5.592528, 15.521732], [2.749759, 3.069853, 15.521584], [-0.402363, 4.881516, 14.454038], [0.415325, 2.358424, 14.4481], [1.954906, 4.156968, 13.265308], [-1.943038, 1.630625, 13.26624], [-0.385, 3.439385, 12.145887], [0.398057, 5.965991, 12.153913], [1.951456, 2.69635, 10.98914], [2.738985, 5.221579, 10.987876], [-0.385343, 1.997416, 9.892779], [0.398591, 4.507859, 9.87329], [1.921814, 6.312408, 8.694398], [2.744696, 3.752406, 8.702264], [-0.391391, 5.597583, 7.607685], [0.412051, 3.092722, 7.5997], [1.937078, 4.873085, 6.345322], [-1.9263, 7.394046, 6.361753], [-2.740676, 5.600431, 18.018449], [2.751177, 3.077188, 18.018095], [-0.403093, 4.893902, 19.091685], [0.414193, 7.416695, 19.090098], [-2.731006, 4.172729, 20.271035], [-1.941813, 6.694833, 20.270698], [4.297843, 3.451989, 21.387378], [0.395171, 5.97611, 21.388757], [1.953905, 2.715427, 22.547239], [-1.945238, 5.238441, 22.547104], [-0.389033, 3.437048, 0.565515], [0.395481, 0.913835, 0.570616], [1.959662, 7.746749, 1.730846], [2.734012, 5.218446, 1.727885], [-0.387492, 1.974767, 2.852048], [0.396958, 4.501603, 2.847018], [1.93455, 6.303552, 4.025684], [-1.927275, 3.783425, 4.030468], [-0.399647, 0.548462, 5.05513], [0.410086, 3.082497, 5.101834], [-0.401277, 1.282718, 16.770371], [-4.26933, 3.80505, 16.768854], [-2.737578, 5.59313, 15.520948], [-1.932471, 3.070207, 15.522414], [-0.403294, -0.163589, 14.445082], [0.41618, 7.405598, 14.448629], [-2.72718, 4.157128, 13.266188], [-1.940373, 6.683339, 13.265259], [-0.384684, 8.491499, 12.159234], [0.401222, 0.917471, 12.160329], [-2.721496, 2.69506, 10.991355], [-1.943986, 5.216921, 10.988738], [-0.390716, 7.023012, 9.867806], [-4.278898, 4.489959, 9.889789], [-2.721742, 6.321048, 8.704187], [-1.929348, 3.792035, 8.691666], [-0.393294, 0.559958, 7.613705], [0.412634, 8.106209, 7.616599], [-2.738113, 4.866361, 6.344964], [-1.936472, 2.352757, 6.340884]]}}, {"cell": "(11-22) twin boundary with one Pt", "site": "in place of one Ru, 0.0 Å from site 2, with like sites only 2.65 Å apart, 12 neighbours at 2.65–2.75 Å and the next at 3.72", "energy_from_the_grain_eV": -0.061, "k_mesh": [5, 5, 2], "energy_eV": -477897.72520357394, "stress_GPa": [[1.426, -0.0197, 0.0603], [-0.0197, 0.5871, -0.0442], [0.0603, -0.0442, -0.6011]], "total_site_moment_bohr_magnetons": 0.0, "start_made_by": "relaxation in the learned potential PET-OMat", "start_angstrom": {"symbols": ["Ru", "Ru", "Ru", "Ru", "Ru", "Ru", "Ru", "Ru", "Ru", "Ru", "Ru", "Ru", "Ru", "Ru", "Ru", "Ru", "Ru", "Ru", "Ru", "Ru", "Ru", "Ru", "Ru", "Ru", "Ru", "Ru", "Ru", "Ru", "Ru", "Ru", "Ru", "Ru", "Ru", "Ru", "Ru", "Ru", "Ru", "Ru", "Ru", "Ru", "Ru", "Ru", "Ru", "Ru", "Ru", "Ru", "Ru", "Ru", "Ru", "Ru", "Ru", "Ru", "Ru", "Ru", "Ru", "Ru", "Ru", "Pt", "Ru", "Ru", "Ru", "Ru", "Ru", "Ru", "Ru", "Ru", "Ru", "Ru", "Ru", "Ru", "Ru", "Ru", "Ru", "Ru", "Ru", "Ru", "Ru", "Ru", "Ru", "Ru"], "cell": [[4.682946, 5.046903, 0.0], [-4.682946, 5.046903, 0.0], [0.0, -1.429956, 23.09771]], "positions": [[1.942384, 5.599009, 18.016501], [-1.931503, 3.075915, 18.015803], [-0.402781, -0.15503, 19.088659], [0.413784, 2.367242, 19.086707], [1.951228, 4.168936, 20.269074], [-1.94081, 1.645519, 20.268648], [-0.383781, 3.447069, 21.385788], [0.395099, 0.924605, 21.387361], [-2.727887, 2.706808, 22.542766], [2.739002, 5.233239, 22.545286], [-0.386313, 8.47783, 0.568805], [0.395543, 5.955258, 0.567722], [1.958052, 2.694147, 1.731155], [-1.944708, 5.226879, 1.713894], [-0.388634, 7.025226, 2.846425], [-4.295635, 4.503442, 2.843233], [-2.745033, 6.323074, 4.039774], [2.752451, 3.777021, 4.035277], [-0.373544, 5.622143, 5.116991], [0.388811, 8.119099, 5.123535], [-0.403553, 6.329379, 16.76528], [0.41446, 3.805445, 16.764966], [1.944489, 5.594744, 15.517381], [2.749198, 3.071747, 15.518268], [-0.403845, 4.884523, 14.444104], [0.414029, 2.360278, 14.445023], [1.953471, 4.161523, 13.259566], [-1.942693, 1.637811, 13.260199], [-0.386862, 3.450164, 12.151261], [0.396723, 5.973006, 12.151646], [1.954319, 2.702785, 10.98238], [2.738605, 5.224457, 10.980314], [-0.386661, 1.988296, 9.871411], [0.39843, 4.512284, 9.871704], [1.9396, 6.315305, 8.687059], [2.754882, 3.78931, 8.68867], [-0.400842, 5.603292, 7.61233], [0.406383, 3.079086, 7.61432], [1.941528, 4.869395, 6.364816], [-1.926394, 7.393584, 6.351124], [-2.740675, 5.598899, 18.016601], [2.751343, 3.075925, 18.016329], [-0.40354, 4.89212, 19.088374], [0.413824, 7.414827, 19.087567], [-2.730592, 4.169599, 20.270196], [-1.940117, 6.693998, 20.267169], [4.297931, 3.449924, 21.387668], [0.393065, 5.972197, 21.38521], [1.956315, 2.70817, 22.547162], [-1.945001, 5.228658, 22.553036], [-0.383927, 3.432866, 0.570213], [0.400976, 0.90846, 0.569293], [1.951681, 7.724607, 1.71006], [2.739498, 5.212478, 1.737542], [-0.376431, 1.956903, 2.838185], [0.417676, 4.503473, 2.845832], [1.930723, 6.278785, 4.033958], [-1.925303, 3.775956, 4.042415], [-0.402527, 0.548667, 5.105636], [0.432455, 3.062853, 5.12161], [-0.403959, 1.28246, 16.765348], [-4.268521, 3.805545, 16.765306], [-2.738392, 5.59495, 15.517805], [-1.93374, 3.07158, 15.517716], [-0.403796, -0.162545, 14.444135], [0.414102, 7.406951, 14.445254], [-2.729954, 4.161401, 13.260198], [-1.942504, 6.684314, 13.260175], [-0.386402, 8.496444, 12.152316], [0.397139, 0.92675, 12.152391], [-2.727539, 2.701413, 10.980193], [-1.945208, 5.225325, 10.981275], [-0.38923, 7.035661, 9.870247], [-4.285421, 4.510124, 9.872495], [-2.745251, 6.308521, 8.682431], [-1.925198, 3.788513, 8.690178], [-0.394512, 0.553304, 7.613238], [0.406146, 8.122866, 7.620451], [-2.757757, 4.880916, 6.394781], [-1.931464, 2.336451, 6.388342]]}, "relaxed_by_dft_angstrom": {"symbols": ["Ru", "Ru", "Ru", "Ru", "Ru", "Ru", "Ru", "Ru", "Ru", "Ru", "Ru", "Ru", "Ru", "Ru", "Ru", "Ru", "Ru", "Ru", "Ru", "Ru", "Ru", "Ru", "Ru", "Ru", "Ru", "Ru", "Ru", "Ru", "Ru", "Ru", "Ru", "Ru", "Ru", "Ru", "Ru", "Ru", "Ru", "Ru", "Ru", "Ru", "Ru", "Ru", "Ru", "Ru", "Ru", "Ru", "Ru", "Ru", "Ru", "Ru", "Ru", "Ru", "Ru", "Ru", "Ru", "Ru", "Ru", "Pt", "Ru", "Ru", "Ru", "Ru", "Ru", "Ru", "Ru", "Ru", "Ru", "Ru", "Ru", "Ru", "Ru", "Ru", "Ru", "Ru", "Ru", "Ru", "Ru", "Ru", "Ru", "Ru"], "cell": [[4.682946, 5.046903, 0.0], [-4.682946, 5.046903, 0.0], [0.0, -1.429956, 23.09771]], "positions": [[1.944118, 5.59878, 18.015698], [-1.931348, 3.07564, 18.01527], [-0.401697, -0.157264, 19.087791], [0.413973, 2.367161, 19.087136], [1.952573, 4.168182, 20.267547], [-1.939716, 1.645907, 20.270283], [-0.381376, 3.443732, 21.384279], [0.397411, 0.922534, 21.385364], [-2.727152, 2.704382, 22.541388], [2.740741, 5.231323, 22.541026], [-0.385733, 8.475345, 0.568007], [0.398098, 5.952869, 0.566108], [1.960098, 2.692024, 1.728778], [-1.946549, 5.222218, 1.712567], [-0.384241, 7.024285, 2.848555], [-4.288397, 4.50176, 2.840681], [-2.744245, 6.322038, 4.042727], [2.750509, 3.776674, 4.033622], [-0.372662, 5.62379, 5.118733], [0.398609, 8.118805, 5.126315], [-0.40253, 6.329692, 16.764407], [0.41307, 3.806235, 16.765234], [1.943343, 5.596079, 15.517888], [2.748333, 3.072995, 15.518278], [-0.404909, 4.885994, 14.444869], [0.414348, 2.362635, 14.444664], [1.952772, 4.161718, 13.260185], [-1.944826, 1.638572, 13.261501], [-0.388763, 3.450509, 12.152685], [0.395188, 5.973543, 12.151833], [1.953253, 2.705366, 10.985278], [2.736285, 5.226706, 10.979725], [-0.388368, 1.988714, 9.87362], [0.395942, 4.514062, 9.873276], [1.936792, 6.315517, 8.686581], [2.754182, 3.789841, 8.692076], [-0.403101, 5.605757, 7.614012], [0.404487, 3.082053, 7.615484], [1.940129, 4.872416, 6.368541], [-1.928722, 7.397115, 6.35131], [-2.740663, 5.599449, 18.014882], [2.751566, 3.07588, 18.015588], [-0.402586, 4.89175, 19.087866], [0.41434, 7.413514, 19.089098], [-2.728562, 4.166139, 20.268176], [-1.93972, 6.690385, 20.263653], [4.298506, 3.450851, 21.385783], [0.395368, 5.970646, 21.384623], [1.958459, 2.706171, 22.545625], [-1.942648, 5.227873, 22.55413], [-0.384267, 3.431678, 0.567839], [0.40459, 0.904126, 0.566504], [1.954199, 7.72064, 1.709505], [2.740828, 5.208109, 1.737029], [-0.372232, 1.953588, 2.835195], [0.41622, 4.498061, 2.848721], [1.932082, 6.279324, 4.032117], [-1.928065, 3.772157, 4.041496], [-0.402792, 0.548981, 5.107522], [0.437283, 3.059733, 5.122594], [-0.402647, 1.282789, 16.765415], [-4.270007, 3.806388, 16.764892], [-2.738632, 5.596523, 15.518317], [-1.934836, 3.072731, 15.517728], [-0.40506, -0.16092, 14.445104], [0.414044, 7.409186, 14.444689], [-2.730884, 4.163317, 13.260279], [-1.944527, 6.686604, 13.260062], [-0.387495, 8.497093, 12.152421], [0.395728, 0.927911, 12.152549], [-2.728124, 2.702588, 10.98068], [-1.947401, 5.225648, 10.983095], [-0.392168, 7.037231, 9.875189], [-4.288486, 4.513682, 9.872708], [-2.747626, 6.310014, 8.683367], [-1.926583, 3.790684, 8.687635], [-0.397418, 0.557901, 7.615492], [0.401145, 8.124551, 7.622864], [-2.756388, 4.882891, 6.396238], [-1.937552, 2.342581, 6.383561]]}}, {"cell": "clean Σ7(0001) twist boundary", "k_mesh": [5, 5, 1], "energy_eV": -494812.4085025816, "stress_GPa": [[0.6578, 0.0154, 0.0758], [0.0154, 0.58, 0.4806], [0.0758, 0.4806, -0.583]], "total_site_moment_bohr_magnetons": 0.0, "start_made_by": "relaxation in the learned potential PET-OMat", "start_angstrom": {"symbols": ["Ru", "Ru", "Ru", "Ru", "Ru", "Ru", "Ru", "Ru", "Ru", "Ru", "Ru", "Ru", "Ru", "Ru", "Ru", "Ru", "Ru", "Ru", "Ru", "Ru", "Ru", "Ru", "Ru", "Ru", "Ru", "Ru", "Ru", "Ru", "Ru", "Ru", "Ru", "Ru", "Ru", "Ru", "Ru", "Ru", "Ru", "Ru", "Ru", "Ru", "Ru", "Ru", "Ru", "Ru", "Ru", "Ru", "Ru", "Ru", "Ru", "Ru", "Ru", "Ru", "Ru", "Ru", "Ru", "Ru", "Ru", "Ru", "Ru", "Ru", "Ru", "Ru", "Ru", "Ru", "Ru", "Ru", "Ru", "Ru", "Ru", "Ru", "Ru", "Ru", "Ru", "Ru", "Ru", "Ru", "Ru", "Ru", "Ru", "Ru", "Ru", "Ru", "Ru", "Ru"], "cell": [[6.75925, 2.341473, 0.0], [1.35185, 7.024419, 0.0], [0.225308, 2.809767, 25.827049]], "positions": [[0.902868, 3.211576, 22.634739], [6.273424, 4.771866, 20.570507], [2.272997, 5.568204, 22.641307], [0.995891, 4.755861, 20.528429], [3.634771, 7.895809, 22.659712], [2.262351, 7.191777, 20.583], [4.953037, 10.230827, 22.644286], [3.587868, 9.466134, 20.482817], [4.951775, 5.563034, 22.679891], [3.578474, 4.743721, 20.551294], [6.321469, 7.865378, 22.657082], [4.992962, 7.099325, 20.512741], [7.659033, 10.244788, 22.645814], [6.302421, 9.418321, 20.603267], [0.686711, 0.401295, 1.081702], [7.665914, 11.79725, 24.779835], [2.037118, 2.747386, 1.080806], [0.915997, 4.772589, 24.774962], [3.38613, 5.085299, 1.077103], [2.259016, 7.119687, 24.779676], [4.741876, 7.427949, 1.081066], [3.609691, 9.457248, 24.762253], [4.742724, 2.742212, 1.099537], [3.611227, 4.769961, 24.778631], [6.094287, 5.078427, 1.082655], [4.96678, 7.113478, 24.78574], [7.437415, 7.425723, 1.085965], [6.316775, 9.451075, 24.780367], [2.073836, 7.429092, 5.292091], [7.447708, 8.988986, 3.225661], [2.058842, 2.777042, 5.256673], [0.695641, 1.953935, 3.215358], [3.355308, 5.101786, 5.345286], [2.030174, 4.332796, 3.208727], [4.771797, 7.448068, 5.310386], [3.399852, 6.637977, 3.18046], [4.764372, 2.740607, 5.386003], [3.401707, 1.964692, 3.215275], [6.095573, 5.000514, 5.281654], [4.718445, 4.304192, 3.206577], [7.356886, 7.44464, 5.325313], [6.078654, 6.628881, 3.219114], [1.527866, 5.028132, 16.110754], [6.664718, 7.181141, 18.223745], [4.035603, 4.066397, 16.116173], [2.498455, 3.848061, 18.25843], [7.931295, 10.066205, 16.132493], [6.378504, 9.893301, 18.171444], [3.668701, 6.715937, 16.137154], [2.118374, 6.446765, 18.192878], [6.184978, 5.710265, 16.138042], [4.672639, 5.524188, 18.300774], [3.288831, 9.412189, 16.096887], [0.430285, 2.116533, 18.216664], [5.777623, 8.407314, 16.131516], [4.251338, 8.155354, 18.227038], [1.547048, 5.052375, 11.862162], [6.749485, 7.171768, 13.999498], [4.0543, 4.053639, 11.860983], [2.508498, 3.827598, 13.985798], [7.913766, 10.072383, 11.869683], [6.371462, 9.851587, 13.999765], [3.662779, 6.722991, 11.852136], [2.12053, 6.497933, 13.99763], [6.176185, 5.726581, 11.863688], [4.634583, 5.501326, 14.008517], [1.924368, 2.37216, 11.861516], [0.383234, 2.151433, 13.992624], [5.788143, 8.395804, 11.874574], [4.242523, 8.169536, 14.001038], [1.635983, 5.043784, 7.643166], [6.769664, 7.19568, 9.746989], [4.04586, 4.058929, 7.639888], [2.518893, 3.815795, 9.731402], [7.87046, 10.105978, 7.635613], [5.010824, 2.811502, 9.765272], [3.630803, 6.701983, 7.554616], [2.112703, 6.516207, 9.725546], [6.170389, 5.782035, 7.66414], [4.627182, 5.50647, 9.725727], [1.912656, 2.330351, 7.690208], [0.361871, 2.15711, 9.729363], [5.796156, 8.373907, 7.608014], [4.259148, 8.157594, 9.742872]]}, "relaxed_by_dft_angstrom": {"symbols": ["Ru", "Ru", "Ru", "Ru", "Ru", "Ru", "Ru", "Ru", "Ru", "Ru", "Ru", "Ru", "Ru", "Ru", "Ru", "Ru", "Ru", "Ru", "Ru", "Ru", "Ru", "Ru", "Ru", "Ru", "Ru", "Ru", "Ru", "Ru", "Ru", "Ru", "Ru", "Ru", "Ru", "Ru", "Ru", "Ru", "Ru", "Ru", "Ru", "Ru", "Ru", "Ru", "Ru", "Ru", "Ru", "Ru", "Ru", "Ru", "Ru", "Ru", "Ru", "Ru", "Ru", "Ru", "Ru", "Ru", "Ru", "Ru", "Ru", "Ru", "Ru", "Ru", "Ru", "Ru", "Ru", "Ru", "Ru", "Ru", "Ru", "Ru", "Ru", "Ru", "Ru", "Ru", "Ru", "Ru", "Ru", "Ru", "Ru", "Ru", "Ru", "Ru", "Ru", "Ru"], "cell": [[6.75925, 2.341473, 0.0], [1.35185, 7.024419, 0.0], [0.225308, 2.809767, 25.827049]], "positions": [[0.908792, 3.205476, 22.630252], [6.289533, 4.764894, 20.567296], [2.272858, 5.557547, 22.635755], [0.986373, 4.737231, 20.539075], [3.629604, 7.889319, 22.662644], [2.272736, 7.161603, 20.574546], [4.957556, 10.221301, 22.638516], [3.597254, 9.46409, 20.501941], [4.958827, 5.553173, 22.67764], [3.583399, 4.739599, 20.54551], [6.322589, 7.866634, 22.65319], [4.987436, 7.086538, 20.51908], [7.662405, 10.235023, 22.640287], [6.300674, 9.409823, 20.586335], [0.688528, 0.401273, 1.095444], [7.66629, 11.79822, 24.766783], [2.039298, 2.750667, 1.087625], [0.918363, 4.769259, 24.771678], [3.388663, 5.08893, 1.098839], [2.262864, 7.117142, 24.771539], [4.740085, 7.43395, 1.097937], [3.609862, 9.453592, 24.751876], [4.745325, 2.746498, 1.110454], [3.615456, 4.765013, 24.762643], [6.093595, 5.081548, 1.091955], [4.967098, 7.110065, 24.763826], [7.437149, 7.429977, 1.088748], [6.317033, 9.448626, 24.774463], [2.062757, 7.436791, 5.297872], [7.445714, 8.995305, 3.231039], [2.064392, 2.788939, 5.275507], [0.695929, 1.963811, 3.220875], [3.366294, 5.114991, 5.339251], [2.032436, 4.332841, 3.21257], [4.76922, 7.453279, 5.315918], [3.395908, 6.647746, 3.182224], [4.759841, 2.743291, 5.36512], [3.399234, 1.97564, 3.221279], [6.088373, 5.031912, 5.288662], [4.727035, 4.310366, 3.203161], [7.369325, 7.462649, 5.316503], [6.082201, 6.64078, 3.224191], [1.530126, 5.043136, 16.115482], [6.673588, 7.184978, 18.225622], [4.039669, 4.070057, 16.118487], [2.489797, 3.851593, 18.252466], [7.925754, 10.073951, 16.134712], [6.375124, 9.906801, 18.189666], [3.66809, 6.725406, 16.140739], [2.125283, 6.468551, 18.201953], [6.18271, 5.722132, 16.143165], [4.661313, 5.544233, 18.273199], [3.285354, 9.416169, 16.100107], [0.416734, 2.141605, 18.21412], [5.780229, 8.416187, 16.133762], [4.257736, 8.169572, 18.232619], [1.549224, 5.049625, 11.85374], [6.744457, 7.173854, 14.006943], [4.054473, 4.050647, 11.844917], [2.507241, 3.82872, 14.003605], [7.910844, 10.067573, 11.860994], [6.368734, 9.854477, 14.011397], [3.661501, 6.720672, 11.840802], [2.120823, 6.497823, 14.005657], [6.172593, 5.725614, 11.855891], [4.633011, 5.502563, 14.019895], [1.923936, 2.368489, 11.849815], [0.383732, 2.155296, 13.99988], [5.786143, 8.393932, 11.855855], [4.23963, 8.171379, 14.016644], [1.622238, 5.03875, 7.640122], [6.764555, 7.179211, 9.741753], [4.036976, 4.044691, 7.632622], [2.513121, 3.805672, 9.728886], [7.878681, 10.081303, 7.640669], [5.010843, 2.807336, 9.762901], [3.637635, 6.68282, 7.584277], [2.112224, 6.502581, 9.719521], [6.159208, 5.759993, 7.656279], [4.624528, 5.495915, 9.721134], [1.912095, 2.314523, 7.671173], [0.364678, 2.149043, 9.725783], [5.803502, 8.370088, 7.613211], [4.252063, 8.153317, 9.739669]]}}, {"cell": "Σ7(0001) twist boundary with one Pt", "site": "in place of one Ru, 0.1 Å from site 11, 12 neighbours at 2.70–2.79 Å and the next at 3.78", "energy_from_the_grain_eV": -0.414, "k_mesh": [5, 5, 1], "energy_eV": -501458.86765783426, "stress_GPa": [[0.2139, 0.0125, 0.0586], [0.0125, 0.1219, 0.3984], [0.0586, 0.3984, -1.1587]], "total_site_moment_bohr_magnetons": 0.0, "start_made_by": "relaxation in the learned potential PET-OMat", "start_angstrom": {"symbols": ["Ru", "Ru", "Ru", "Ru", "Ru", "Ru", "Ru", "Ru", "Ru", "Ru", "Ru", "Ru", "Ru", "Ru", "Ru", "Ru", "Ru", "Ru", "Ru", "Ru", "Ru", "Ru", "Ru", "Ru", "Ru", "Ru", "Ru", "Ru", "Ru", "Ru", "Ru", "Ru", "Ru", "Ru", "Ru", "Ru", "Ru", "Ru", "Ru", "Ru", "Ru", "Ru", "Ru", "Ru", "Ru", "Ru", "Ru", "Ru", "Ru", "Ru", "Ru", "Ru", "Ru", "Ru", "Ru", "Ru", "Ru", "Ru", "Ru", "Ru", "Ru", "Ru", "Ru", "Ru", "Ru", "Ru", "Ru", "Ru", "Ru", "Ru", "Ru", "Ru", "Ru", "Ru", "Ru", "Ru", "Ru", "Ru", "Ru", "Ru", "Ru", "Ru", "Pt", "Ru"], "cell": [[6.75925, 2.341473, 0.0], [1.35185, 7.024419, 0.0], [0.225308, 2.809767, 25.827049]], "positions": [[0.798355, 3.263679, 22.63997], [6.205278, 4.82321, 20.561964], [2.160261, 5.625238, 22.65024], [0.853281, 4.806415, 20.585807], [3.504395, 7.949753, 22.649562], [2.132202, 7.241511, 20.561831], [4.832895, 10.299295, 22.65092], [3.485695, 9.494233, 20.486829], [4.842156, 5.604896, 22.682545], [3.473663, 4.833653, 20.533304], [6.204885, 7.934675, 22.644716], [4.878559, 7.136856, 20.548936], [7.536295, 10.300341, 22.644849], [6.15076, 9.478941, 20.591397], [0.570294, 0.465249, 1.096218], [7.549462, 11.862333, 24.768121], [1.914914, 2.813761, 1.089152], [0.797144, 4.83403, 24.775824], [3.269082, 5.152949, 1.096925], [2.141493, 7.182116, 24.769537], [4.618894, 7.498029, 1.104577], [3.492491, 9.514161, 24.753128], [4.625376, 2.807743, 1.105007], [3.495374, 4.830541, 24.771377], [5.971008, 5.146403, 1.090481], [4.847285, 7.173582, 24.760516], [7.317709, 7.494015, 1.090644], [6.193788, 9.512158, 24.776009], [1.949333, 7.494294, 5.287222], [7.331926, 9.054872, 3.22776], [1.905755, 2.853776, 5.286869], [0.564438, 2.032431, 3.225928], [3.26909, 5.166844, 5.348994], [1.916397, 4.392919, 3.202476], [4.647595, 7.527579, 5.304492], [3.280416, 6.706077, 3.193223], [4.626673, 2.78115, 5.289381], [3.263732, 2.047923, 3.223258], [5.945574, 5.128954, 5.286894], [4.60635, 4.368513, 3.192294], [7.281622, 7.514167, 5.308676], [5.966747, 6.707924, 3.225143], [1.652767, 4.985209, 16.142096], [6.795982, 7.110323, 18.211119], [4.17403, 4.005, 16.138306], [2.624561, 3.791756, 18.232032], [8.060656, 10.011527, 16.140356], [6.517768, 9.8372, 18.200739], [3.792881, 6.67221, 16.149303], [2.280818, 6.378791, 18.237169], [6.300402, 5.651454, 16.141914], [4.749928, 5.476864, 18.291915], [3.394427, 9.351309, 16.106006], [0.518118, 2.084179, 18.252566], [5.904948, 8.356824, 16.141449], [4.376434, 8.149091, 18.224835], [1.675921, 4.983739, 11.863316], [6.870981, 7.111372, 14.01886], [4.18003, 3.99457, 11.853404], [2.633405, 3.768415, 14.019788], [8.032712, 10.003315, 11.872499], [6.49459, 9.792325, 14.023348], [3.781014, 6.657244, 11.856663], [2.245743, 6.432253, 14.016842], [6.298165, 5.663386, 11.87097], [4.753272, 5.440744, 14.031215], [2.054232, 2.307214, 11.864244], [0.506616, 2.093001, 14.008421], [5.912533, 8.334464, 11.877618], [4.364499, 8.111961, 14.026077], [1.741445, 4.948374, 7.612832], [6.885981, 7.111513, 9.782642], [4.171158, 4.052333, 7.601291], [2.642639, 3.74779, 9.733389], [8.020052, 10.042543, 7.691771], [5.127345, 2.754602, 9.784666], [3.720838, 6.59582, 7.618346], [2.231009, 6.423562, 9.725251], [6.339759, 5.642375, 7.688661], [4.752789, 5.443304, 9.729711], [2.02426, 2.253801, 7.681861], [0.507765, 2.085905, 9.759157], [5.925695, 8.32546, 7.575925], [4.374368, 8.090997, 9.780504]]}, "relaxed_by_dft_angstrom": {"symbols": ["Ru", "Ru", "Ru", "Ru", "Ru", "Ru", "Ru", "Ru", "Ru", "Ru", "Ru", "Ru", "Ru", "Ru", "Ru", "Ru", "Ru", "Ru", "Ru", "Ru", "Ru", "Ru", "Ru", "Ru", "Ru", "Ru", "Ru", "Ru", "Ru", "Ru", "Ru", "Ru", "Ru", "Ru", "Ru", "Ru", "Ru", "Ru", "Ru", "Ru", "Ru", "Ru", "Ru", "Ru", "Ru", "Ru", "Ru", "Ru", "Ru", "Ru", "Ru", "Ru", "Ru", "Ru", "Ru", "Ru", "Ru", "Ru", "Ru", "Ru", "Ru", "Ru", "Ru", "Ru", "Ru", "Ru", "Ru", "Ru", "Ru", "Ru", "Ru", "Ru", "Ru", "Ru", "Ru", "Ru", "Ru", "Ru", "Ru", "Ru", "Ru", "Ru", "Pt", "Ru"], "cell": [[6.75925, 2.341473, 0.0], [1.35185, 7.024419, 0.0], [0.225308, 2.809767, 25.827049]], "positions": [[0.791859, 3.262481, 22.636894], [6.187804, 4.816914, 20.55687], [2.152782, 5.622316, 22.649147], [0.853064, 4.803411, 20.568863], [3.501556, 7.948848, 22.649365], [2.130528, 7.242108, 20.568607], [4.831357, 10.293594, 22.65031], [3.470718, 9.494153, 20.495722], [4.839081, 5.606013, 22.684024], [3.472417, 4.829383, 20.543329], [6.200569, 7.930532, 22.644168], [4.866332, 7.140923, 20.545818], [7.5318, 10.296975, 22.643716], [6.146794, 9.477358, 20.589532], [0.568231, 0.460874, 1.094898], [7.547436, 11.857963, 24.765184], [1.914883, 2.810823, 1.089904], [0.796054, 4.831371, 24.774801], [3.266279, 5.150266, 1.095178], [2.137609, 7.179719, 24.766698], [4.617698, 7.49395, 1.100243], [3.489692, 9.511795, 24.753411], [4.623257, 2.803912, 1.104764], [3.493045, 4.827248, 24.767626], [5.968181, 5.144449, 1.08678], [4.843895, 7.171072, 24.763919], [7.318141, 7.489545, 1.09221], [6.192132, 9.511034, 24.772549], [1.946167, 7.496652, 5.285468], [7.329424, 9.051303, 3.226945], [1.901007, 2.84053, 5.280319], [0.56355, 2.026823, 3.216866], [3.261483, 5.160363, 5.347001], [1.91336, 4.387173, 3.204527], [4.646139, 7.522433, 5.299123], [3.276584, 6.703645, 3.196725], [4.626147, 2.786982, 5.308794], [3.267695, 2.040714, 3.222746], [5.953938, 5.122157, 5.283183], [4.60473, 4.367564, 3.197385], [7.273523, 7.508997, 5.308996], [5.963327, 6.70449, 3.22501], [1.655958, 4.98468, 16.142471], [6.804121, 7.118185, 18.216499], [4.177629, 4.008265, 16.142463], [2.629537, 3.79699, 18.242388], [8.062585, 10.013278, 16.144258], [6.526298, 9.845952, 18.204046], [3.796553, 6.673347, 16.150486], [2.283429, 6.385535, 18.226384], [6.305241, 5.655863, 16.144754], [4.758583, 5.468631, 18.289001], [3.40309, 9.352928, 16.107083], [0.53413, 2.081785, 18.247216], [5.909427, 8.357925, 16.137507], [4.376454, 8.141338, 18.229542], [1.675136, 4.983878, 11.866848], [6.874125, 7.11214, 14.022091], [4.182712, 3.999008, 11.858187], [2.636518, 3.771606, 14.018383], [8.033466, 10.009407, 11.874959], [6.50021, 9.795109, 14.023489], [3.782058, 6.662124, 11.856874], [2.250007, 6.436059, 14.012751], [6.302734, 5.665625, 11.868427], [4.754991, 5.442937, 14.027586], [2.054364, 2.308687, 11.864287], [0.507821, 2.095877, 14.01262], [5.914154, 8.336481, 11.882045], [4.365736, 8.116018, 14.026514], [1.753688, 4.952701, 7.61836], [6.89031, 7.118374, 9.783689], [4.169358, 4.053079, 7.614923], [2.647526, 3.752603, 9.732456], [8.026309, 10.044878, 7.685801], [5.130252, 2.756336, 9.784255], [3.72149, 6.602067, 7.60151], [2.232394, 6.429271, 9.725646], [6.336078, 5.646065, 7.686446], [4.75241, 5.448829, 9.72932], [2.027981, 2.272787, 7.689001], [0.506071, 2.089627, 9.75965], [5.922139, 8.321786, 7.573865], [4.37784, 8.094391, 9.780378]]}}, {"cell": "Σ7(0001) twist boundary with one Pt", "site": "in place of one Ru, with the grains slid, 10 neighbours at 2.48–2.77 Å and the next at 3.45", "energy_from_the_grain_eV": -0.389, "k_mesh": [5, 5, 1], "energy_eV": -501458.8426178071, "stress_GPa": [[0.2074, 0.0333, 0.0509], [0.0333, 0.1578, 0.0349], [0.0509, 0.0349, -1.1895]], "total_site_moment_bohr_magnetons": 0.0, "start_made_by": "relaxation in the learned potential PET-OMat", "start_angstrom": {"symbols": ["Ru", "Ru", "Ru", "Ru", "Ru", "Ru", "Ru", "Ru", "Ru", "Ru", "Ru", "Ru", "Ru", "Ru", "Ru", "Ru", "Ru", "Ru", "Ru", "Ru", "Ru", "Ru", "Ru", "Ru", "Ru", "Ru", "Ru", "Ru", "Ru", "Ru", "Ru", "Ru", "Ru", "Ru", "Ru", "Ru", "Ru", "Ru", "Ru", "Ru", "Ru", "Ru", "Ru", "Ru", "Ru", "Ru", "Ru", "Ru", "Ru", "Ru", "Ru", "Ru", "Ru", "Ru", "Ru", "Ru", "Ru", "Ru", "Ru", "Ru", "Ru", "Ru", "Ru", "Ru", "Ru", "Ru", "Ru", "Ru", "Ru", "Ru", "Pt", "Ru", "Ru", "Ru", "Ru", "Ru", "Ru", "Ru", "Ru", "Ru", "Ru", "Ru", "Ru", "Ru"], "cell": [[6.75925, 2.341473, 0.0], [1.35185, 7.024419, 0.0], [0.225308, 2.809767, 25.827049]], "positions": [[1.278787, 3.24483, 22.64986], [6.675873, 4.835945, 20.607539], [2.608553, 5.57021, 22.637134], [1.244983, 4.808568, 20.481935], [3.966284, 7.923829, 22.687217], [2.628267, 7.127923, 20.560753], [5.329509, 10.229139, 22.647923], [3.981465, 9.509678, 20.565003], [5.297637, 5.577653, 22.647577], [3.917838, 4.734014, 20.555768], [6.657595, 7.907286, 22.646761], [5.266885, 7.108348, 20.539981], [8.039132, 10.258781, 22.64592], [6.754874, 9.440061, 20.558495], [1.034952, 0.431308, 1.092036], [8.016046, 11.829719, 24.768533], [2.394902, 2.774642, 1.088504], [1.263045, 4.798873, 24.761738], [3.745973, 5.117619, 1.113273], [2.619255, 7.137768, 24.773918], [5.09177, 7.455395, 1.095769], [3.964697, 9.481592, 24.770778], [5.089219, 2.773063, 1.104703], [3.968094, 4.789276, 24.759274], [6.448345, 5.109409, 1.097838], [5.316802, 7.1342, 24.765534], [7.79319, 7.457266, 1.081255], [6.674792, 9.476453, 24.775874], [2.330615, 7.492252, 5.338815], [7.785513, 9.045364, 3.213878], [2.464468, 2.836398, 5.321388], [1.060123, 1.994991, 3.208815], [3.75296, 5.134778, 5.299611], [2.406882, 4.336931, 3.211341], [5.08643, 7.387036, 5.33298], [3.724499, 6.69659, 3.19443], [5.043488, 2.777829, 5.350972], [3.737255, 1.979293, 3.221846], [6.465003, 5.101998, 5.312122], [5.102731, 4.333667, 3.221876], [7.795326, 7.479576, 5.196544], [6.430653, 6.664956, 3.218329], [1.20578, 5.037766, 16.108414], [6.427866, 7.139586, 18.221341], [3.698603, 4.050984, 16.135815], [2.174344, 3.786598, 18.238966], [7.544921, 10.031361, 16.141702], [5.942662, 9.850928, 18.242387], [3.298507, 6.713413, 16.142924], [1.731068, 6.485388, 18.260048], [5.841389, 5.712918, 16.142107], [4.321133, 5.573375, 18.187151], [2.945853, 9.378678, 16.136911], [0.043697, 2.112695, 18.174569], [5.440536, 8.378119, 16.148355], [3.91403, 8.134577, 18.32253], [1.197704, 5.023297, 11.864545], [6.402239, 7.150241, 14.014317], [3.704573, 4.017259, 11.866212], [2.15906, 3.799356, 14.020611], [7.569422, 10.044635, 11.87213], [6.01503, 9.827717, 14.023403], [3.319677, 6.701292, 11.855546], [1.772305, 6.478613, 14.010441], [5.817494, 5.700716, 11.872032], [4.283494, 5.480764, 14.019858], [1.578067, 2.345923, 11.861269], [0.035643, 2.128995, 14.012835], [5.436602, 8.372424, 11.857484], [3.89409, 8.14898, 14.037496], [1.19338, 5.019775, 7.685698], [6.376788, 7.135529, 9.765554], [3.7179, 3.94372, 7.606788], [2.176059, 3.759644, 9.765302], [7.625179, 10.059519, 7.641969], [4.68857, 2.80289, 9.772713], [3.393775, 6.704428, 7.605738], [1.790609, 6.491816, 9.766379], [5.754349, 5.719465, 7.647367], [4.263932, 5.443434, 9.747811], [1.5455, 2.257848, 7.596944], [0.020839, 2.136177, 9.74861], [5.426634, 8.398725, 7.658552], [3.88713, 8.147081, 9.737374]]}, "relaxed_by_dft_angstrom": {"symbols": ["Ru", "Ru", "Ru", "Ru", "Ru", "Ru", "Ru", "Ru", "Ru", "Ru", "Ru", "Ru", "Ru", "Ru", "Ru", "Ru", "Ru", "Ru", "Ru", "Ru", "Ru", "Ru", "Ru", "Ru", "Ru", "Ru", "Ru", "Ru", "Ru", "Ru", "Ru", "Ru", "Ru", "Ru", "Ru", "Ru", "Ru", "Ru", "Ru", "Ru", "Ru", "Ru", "Ru", "Ru", "Ru", "Ru", "Ru", "Ru", "Ru", "Ru", "Ru", "Ru", "Ru", "Ru", "Ru", "Ru", "Ru", "Ru", "Ru", "Ru", "Ru", "Ru", "Ru", "Ru", "Ru", "Ru", "Ru", "Ru", "Ru", "Ru", "Pt", "Ru", "Ru", "Ru", "Ru", "Ru", "Ru", "Ru", "Ru", "Ru", "Ru", "Ru", "Ru", "Ru"], "cell": [[6.75925, 2.341473, 0.0], [1.35185, 7.024419, 0.0], [0.225308, 2.809767, 25.827049]], "positions": [[1.261979, 3.260453, 22.649562], [6.65304, 4.864496, 20.589611], [2.601478, 5.593351, 22.636724], [1.258837, 4.835204, 20.491687], [3.962051, 7.939857, 22.68252], [2.610979, 7.163872, 20.563132], [5.316718, 10.25818, 22.648512], [3.972385, 9.516403, 20.538163], [5.290513, 5.598971, 22.647768], [3.90577, 4.766714, 20.565443], [6.657735, 7.925919, 22.646584], [5.276748, 7.145468, 20.542871], [8.026504, 10.285225, 22.641937], [6.735202, 9.464135, 20.571034], [1.027588, 0.444363, 1.096428], [8.010108, 11.843825, 24.771293], [2.384572, 2.78651, 1.095586], [1.253832, 4.813472, 24.753141], [3.738739, 5.12834, 1.103519], [2.612521, 7.150785, 24.77], [5.08402, 7.464271, 1.09039], [3.956667, 9.496789, 24.758891], [5.079597, 2.783445, 1.098375], [3.956421, 4.805689, 24.766978], [6.443217, 5.118857, 1.095406], [5.310518, 7.152354, 24.767724], [7.786742, 7.467442, 1.078426], [6.66726, 9.490917, 24.774861], [2.350929, 7.502283, 5.33888], [7.78374, 9.048618, 3.20956], [2.44104, 2.826882, 5.300097], [1.046252, 1.998912, 3.202128], [3.741884, 5.124819, 5.315047], [2.394993, 4.354262, 3.20992], [5.07657, 7.421597, 5.317768], [3.723917, 6.696695, 3.191307], [5.049963, 2.803012, 5.350289], [3.732564, 1.990358, 3.218907], [6.45371, 5.096116, 5.301003], [5.087835, 4.342347, 3.231061], [7.77848, 7.480313, 5.20552], [6.42431, 6.671898, 3.21429], [1.207231, 5.009685, 16.102021], [6.418256, 7.122475, 18.23034], [3.703803, 4.02936, 16.138914], [2.191666, 3.780588, 18.252464], [7.562423, 10.014324, 16.143063], [5.955684, 9.815815, 18.224959], [3.312159, 6.689977, 16.143375], [1.743878, 6.447673, 18.247929], [5.853483, 5.682792, 16.146104], [4.329273, 5.529644, 18.218188], [2.953119, 9.364003, 16.141071], [0.072142, 2.069157, 18.199561], [5.447493, 8.355787, 16.153826], [3.921607, 8.11584, 18.285525], [1.200945, 5.011758, 11.863422], [6.413946, 7.13748, 14.017638], [3.709797, 4.004573, 11.872772], [2.165072, 3.78404, 14.018419], [7.580733, 10.035289, 11.872996], [6.020744, 9.813136, 14.018295], [3.329918, 6.691291, 11.857192], [1.780982, 6.464019, 14.020223], [5.825895, 5.687496, 11.875769], [4.292938, 5.467649, 14.016918], [1.584389, 2.332857, 11.863507], [0.043267, 2.110607, 14.010173], [5.440994, 8.362569, 11.865353], [3.90368, 8.13282, 14.03369], [1.212207, 5.003677, 7.6746], [6.392031, 7.136615, 9.766484], [3.736526, 3.946673, 7.619449], [2.182328, 3.758331, 9.769742], [7.609557, 10.073085, 7.643891], [4.690431, 2.790184, 9.771347], [3.379738, 6.715803, 7.596282], [1.794331, 6.482344, 9.770124], [5.767436, 5.704399, 7.66046], [4.271236, 5.439362, 9.752594], [1.556635, 2.254064, 7.623754], [0.024625, 2.12843, 9.74375], [5.421398, 8.377675, 7.659715], [3.89922, 8.134391, 9.733795]]}}, {"cell": "Σ7(0001) twist boundary with one Pt", "site": "in place of one Ru, 0.1 Å from site 11, 12 neighbours at 2.68–2.86 Å and the next at 3.69", "energy_from_the_grain_eV": -0.299, "k_mesh": [5, 5, 1], "energy_eV": -501458.7513976873, "stress_GPa": [[0.3251, 0.0062, 0.198], [0.0062, 0.1719, 0.5369], [0.198, 0.5369, -1.2551]], "total_site_moment_bohr_magnetons": 0.0, "start_made_by": "relaxation in the learned potential PET-OMat", "start_angstrom": {"symbols": ["Ru", "Ru", "Ru", "Ru", "Ru", "Ru", "Ru", "Pt", "Ru", "Ru", "Ru", "Ru", "Ru", "Ru", "Ru", "Ru", "Ru", "Ru", "Ru", "Ru", "Ru", "Ru", "Ru", "Ru", "Ru", "Ru", "Ru", "Ru", "Ru", "Ru", "Ru", "Ru", "Ru", "Ru", "Ru", "Ru", "Ru", "Ru", "Ru", "Ru", "Ru", "Ru", "Ru", "Ru", "Ru", "Ru", "Ru", "Ru", "Ru", "Ru", "Ru", "Ru", "Ru", "Ru", "Ru", "Ru", "Ru", "Ru", "Ru", "Ru", "Ru", "Ru", "Ru", "Ru", "Ru", "Ru", "Ru", "Ru", "Ru", "Ru", "Ru", "Ru", "Ru", "Ru", "Ru", "Ru", "Ru", "Ru", "Ru", "Ru", "Ru", "Ru", "Ru", "Ru"], "cell": [[6.75925, 2.341473, 0.0], [1.35185, 7.024419, 0.0], [0.225308, 2.809767, 25.827049]], "positions": [[0.86623, 3.21653, 22.655408], [6.220048, 4.755896, 20.558372], [2.238821, 5.558753, 22.665711], [0.91916, 4.791369, 20.57303], [3.589504, 7.89036, 22.682698], [2.210831, 7.121626, 20.606788], [4.926112, 10.236497, 22.666731], [3.566517, 9.447422, 20.474686], [4.924528, 5.557332, 22.691704], [3.562606, 4.791794, 20.547855], [6.280552, 7.875185, 22.665999], [4.968807, 7.059689, 20.522935], [7.62366, 10.247138, 22.663182], [6.291916, 9.418321, 20.599381], [0.653022, 0.408306, 1.107728], [7.630836, 11.808366, 24.780793], [2.001591, 2.757186, 1.09742], [0.877871, 4.775901, 24.786237], [3.35221, 5.096657, 1.108816], [2.226241, 7.123686, 24.784461], [4.704109, 7.441213, 1.111172], [3.573072, 9.460763, 24.76645], [4.709746, 2.753044, 1.122241], [3.58217, 4.77113, 24.778889], [6.056166, 5.089551, 1.101039], [4.927933, 7.11593, 24.775469], [7.40046, 7.437258, 1.100388], [6.279405, 9.456763, 24.785606], [2.033227, 7.439152, 5.302161], [7.411675, 8.999543, 3.242546], [2.017792, 2.795684, 5.283289], [0.656364, 1.971178, 3.231204], [3.33477, 5.121871, 5.350317], [1.997484, 4.339418, 3.217865], [4.739116, 7.46954, 5.323145], [3.362434, 6.6528, 3.193679], [4.724471, 2.741219, 5.36046], [3.361823, 1.985913, 3.23321], [6.046001, 5.042505, 5.297194], [4.690529, 4.317241, 3.208237], [7.335959, 7.466499, 5.336258], [6.048567, 6.648041, 3.235897], [1.573159, 5.041811, 16.122312], [6.716342, 7.174061, 18.218315], [4.084616, 4.062432, 16.120014], [2.535636, 3.851738, 18.216755], [7.968564, 10.070831, 16.13536], [6.423702, 9.89551, 18.190651], [3.712167, 6.72283, 16.135222], [2.177239, 6.466309, 18.205585], [6.223376, 5.71303, 16.139722], [4.688526, 5.533263, 18.265814], [3.323046, 9.409526, 16.092064], [0.451383, 2.137996, 18.214951], [5.826418, 8.409116, 16.130332], [4.301145, 8.16934, 18.20353], [1.590989, 5.045196, 11.85554], [6.787787, 7.168128, 14.007964], [4.096164, 4.046745, 11.844702], [2.549351, 3.825136, 14.004335], [7.95158, 10.062866, 11.861643], [6.411663, 9.848917, 14.012], [3.70206, 6.715336, 11.843067], [2.162206, 6.492503, 14.006943], [6.214075, 5.720204, 11.856925], [4.674071, 5.496534, 14.02008], [1.966177, 2.364084, 11.851233], [0.424426, 2.150215, 13.998495], [5.828254, 8.389533, 11.858392], [4.282752, 8.167107, 14.014173], [1.657973, 5.033532, 7.639895], [6.804378, 7.175158, 9.750263], [4.078212, 4.050244, 7.629151], [2.554159, 3.803479, 9.731091], [7.913037, 10.07974, 7.653523], [5.047863, 2.802228, 9.763672], [3.670472, 6.672971, 7.59774], [2.150887, 6.49633, 9.72115], [6.210521, 5.750154, 7.664121], [4.666856, 5.493405, 9.722742], [1.959558, 2.311106, 7.677589], [0.409205, 2.145268, 9.72946], [5.842447, 8.365649, 7.612989], [4.294394, 8.147491, 9.745965]]}, "relaxed_by_dft_angstrom": {"symbols": ["Ru", "Ru", "Ru", "Ru", "Ru", "Ru", "Ru", "Pt", "Ru", "Ru", "Ru", "Ru", "Ru", "Ru", "Ru", "Ru", "Ru", "Ru", "Ru", "Ru", "Ru", "Ru", "Ru", "Ru", "Ru", "Ru", "Ru", "Ru", "Ru", "Ru", "Ru", "Ru", "Ru", "Ru", "Ru", "Ru", "Ru", "Ru", "Ru", "Ru", "Ru", "Ru", "Ru", "Ru", "Ru", "Ru", "Ru", "Ru", "Ru", "Ru", "Ru", "Ru", "Ru", "Ru", "Ru", "Ru", "Ru", "Ru", "Ru", "Ru", "Ru", "Ru", "Ru", "Ru", "Ru", "Ru", "Ru", "Ru", "Ru", "Ru", "Ru", "Ru", "Ru", "Ru", "Ru", "Ru", "Ru", "Ru", "Ru", "Ru", "Ru", "Ru", "Ru", "Ru"], "cell": [[6.75925, 2.341473, 0.0], [1.35185, 7.024419, 0.0], [0.225308, 2.809767, 25.827049]], "positions": [[0.865953, 3.215796, 22.655693], [6.212466, 4.758017, 20.561535], [2.237267, 5.559459, 22.665269], [0.915484, 4.794831, 20.575686], [3.586971, 7.892729, 22.680617], [2.203284, 7.125298, 20.60432], [4.923338, 10.232904, 22.664393], [3.556455, 9.445392, 20.464525], [4.92112, 5.557813, 22.690306], [3.565372, 4.789288, 20.549709], [6.276182, 7.874452, 22.669004], [4.966264, 7.065012, 20.52401], [7.621767, 10.248128, 22.665704], [6.299685, 9.414733, 20.603346], [0.651954, 0.409769, 1.105551], [7.628339, 11.807421, 24.779174], [2.000523, 2.759627, 1.094845], [0.876034, 4.775876, 24.786206], [3.351164, 5.097392, 1.106991], [2.224975, 7.122746, 24.782567], [4.703877, 7.442675, 1.110019], [3.572507, 9.460417, 24.766691], [4.709223, 2.754077, 1.12157], [3.581008, 4.772792, 24.779038], [6.056579, 5.091326, 1.098455], [4.926624, 7.114545, 24.77779], [7.399814, 7.436353, 1.099223], [6.27751, 9.459392, 24.786114], [2.033158, 7.442842, 5.305693], [7.413751, 9.003164, 3.242522], [2.019638, 2.800391, 5.282895], [0.657879, 1.97256, 3.232299], [3.336245, 5.122093, 5.350982], [1.99856, 4.342162, 3.218374], [4.740118, 7.471137, 5.328625], [3.361488, 6.655303, 3.190493], [4.723278, 2.744292, 5.362882], [3.361692, 1.985491, 3.233843], [6.048318, 5.048721, 5.29239], [4.68891, 4.320089, 3.209008], [7.335716, 7.470572, 5.32936], [6.047348, 6.651752, 3.237051], [1.574374, 5.041032, 16.119254], [6.725938, 7.176695, 18.216797], [4.087096, 4.065709, 16.120985], [2.539354, 3.858115, 18.222757], [7.971374, 10.070888, 16.136583], [6.426, 9.899731, 18.191874], [3.715007, 6.721256, 16.135489], [2.180363, 6.465389, 18.204016], [6.226381, 5.71254, 16.140749], [4.695874, 5.531699, 18.267716], [3.326718, 9.409983, 16.093711], [0.459804, 2.134217, 18.21893], [5.829003, 8.410531, 16.129068], [4.308152, 8.166318, 18.202502], [1.589668, 5.042963, 11.855569], [6.787099, 7.167751, 14.007844], [4.094939, 4.046197, 11.846556], [2.550292, 3.824295, 14.002957], [7.950133, 10.061782, 11.861843], [6.413465, 9.849525, 14.012028], [3.7014, 6.713956, 11.843111], [2.162787, 6.492753, 14.005965], [6.21358, 5.718569, 11.855396], [4.67456, 5.49581, 14.020328], [1.965873, 2.36246, 11.852474], [0.424791, 2.149514, 14.000027], [5.828249, 8.387785, 11.858655], [4.283318, 8.1678, 14.013198], [1.657897, 5.030135, 7.641101], [6.802785, 7.172634, 9.749458], [4.07601, 4.047053, 7.634081], [2.553547, 3.799541, 9.728904], [7.914485, 10.07373, 7.653703], [5.047204, 2.799709, 9.763971], [3.671101, 6.666275, 7.591622], [2.150265, 6.493912, 9.722386], [6.206543, 5.744954, 7.665316], [4.664458, 5.490636, 9.724429], [1.958499, 2.309966, 7.67708], [0.408512, 2.141869, 9.730296], [5.842644, 8.361152, 7.612773], [4.293797, 8.145662, 9.745848]]}}], "run_times": ["r²SCAN lattice constants in the DFT code (2 atoms): 54 s on 16 vCPUs (Intel Xeon).", "r²SCAN equation of state in the DFT code (2 atoms): 19 s on 16 vCPUs (AMD EPYC).", "vibrations with the learned potential PET-OMat (96 atoms): 56 s on 16 vCPUs (AMD EPYC).", "search for sites, and vibrations, with the learned potential PET-OMat, 4 runs (80 to 96 atoms): 71 to 253 s each on 16 vCPUs (AMD EPYC).", "r²SCAN relaxation, 14 runs (80 to 96 atoms): 39 to 585 s each on 16 vCPUs (AMD EPYC, Intel Xeon).", "search for the boundary's structure with the learned potential PET-OMat, 3 runs (80 to 88 atoms): 65 to 67 s each on 16 vCPUs (AMD EPYC)."]}